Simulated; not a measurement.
{"material": "Cd in Rh at 700 K", "family": "solutes at the grain boundaries of liners, plugs and other chip metals", "design": {"metal": "Rh", "solute": "Cd", "kelvin": 700}, "subject": "A solute's segregation to high-angle grain boundaries of a metal", "method": "The DFT code: r²SCAN with PAW at 420 eV and Gaussian smearing of 0.2 eV, extrapolated to none, with spin where the host is Co, and a starting spin on solutes that may keep one. One solute lies in a crystal of 96 to 128 atoms, or at one of three high-angle boundaries in a periodic bicrystal of 80 to 112. The learned potential PET-OMat (or PET-MAD, for Ti, and for O and F in Co, Mo and W) picks up to four sites at each, and DFT relaxes them. The boundaries' widths, the harmonic vibrations and the thermal expansion come from such a potential. White and Coghlan's isotherm combines the sites. Each energy is corrected, from DFT's stress, for the strain that the cell would release if the grain could swell or the boundary widen. The boundary's stiffness is the potential's.", "check_against_measurements": {"summary": "No usable free energy of one solute was found measured in any of these metals, so the checks are on others. On fourteen pairs in Cu, Ni, Al, Pt and Nb, the change between two solutes was 0.28 eV off, against 0.46 for predicting no change, and on ten in Fe it was 0.55 against 0.35, mostly since P and S were 1.1 and 0.7 eV too strong, with nearly every large change in the right direction. The measured values were about 0.6 of ours, so the error grows with the strength. Four pairs in hcp metals were checked, which is too few for a verdict. Ca and Y in Mg (−0.37 and −0.25 eV) were near the −0.32 and −0.27 that we derived from single boundaries' profiles (Mouhib 2024, whose own value from the peak is about −0.16, and Robson 2016). Co and Cr in Zr were too strong by 1.2 and 0.5 eV, against tracer diffusion's −0.07 and 0 (Corvalán Moya 2007), and the cause is unchecked. In an as-grown Ru film, which needn't be at equilibrium, one impurity that segregates in our calculation wasn't enriched at the boundaries (Wang and co-workers). Nothing checks the deepest site or the added volume, and the clean boundaries' energies, which the reports print, failed a check against hot metals, by threefold in W and Mo.", "properties": {"free energy of segregation to the boundaries": {"bar": "unchecked", "least_change_taken_as_resolved": "0.7 eV"}}, "failed": {"a clean boundary's energy": "an error in a change of 0.60 in the logarithm, against a bar of 0.30 and 0.50 for predicting no change"}}, "limits": "Three ordered boundaries stand for a polycrystal's. The sites fill independently, so solutes neither attract nor repel one another, beyond their own images 5 to 10 Å away. Whether the solute would dissolve or precipitate isn't tested. A site is set aside if the boundary rebuilds around it and stays so without the solute. In the small cell one grain can slide about 1 Å towards a solute. Such sites are kept, and their number is rough. A solute with no preference comes out near −0.05 eV, since the sites that are counted can make several monolayers. The boundaries in Ti, hcp Co and Au include twins or other boundaries of low energy, since some that are more general rebuild in the potential. r²SCAN in the DFT code gives hcp Co a fault of −75 mJ/m², against a measured 27 (Korner 1983), and magnetises Pd, which is held nonmagnetic here. The causes are unchecked. A solute with spin starts from one state in each cell, and no lower one is sought. In test cells of non-magnetic metals, of which only Cu's had a grain boundary, other starts lowered none by more than 0.13 eV, except Co in Au (0.7 eV). At the twist boundaries of Ti and hcp Co, the k-mesh lacks some of the cell's symmetry along its long axis, which the DFT code may warn of. The effect wasn't measured.", "values": [{"property": "volume that one dissolved atom adds", "value": 4.739, "unit": "Å³"}, {"property": "free energy of segregation to the boundaries", "value": -0.625, "unit": "eV"}, {"property": "segregation energy at the deepest site that was calculated", "value": -0.918, "unit": "eV"}], "free_energy_of_segregation_eV_by_kelvin": {"400": -0.641, "500": -0.635, "600": -0.63, "700": -0.625, "800": -0.621, "900": -0.618}, "report": "Rh is fcc here, with a = 3.800 Å and a bulk modulus of 282 GPa.\nIn the grain, Cd (in place of one Rh, 12 neighbours at 2.74 Å and the next at 3.79) changes the volume by +4.74 Å³, or +35% of one Rh atom's. The learned potential PET-OMat relaxed that cell, and r²SCAN relaxed it further.\nThe energy to move one Cd from the grain to each site, without vibrations, so that a negative one attracts it. The learned potential PET-OMat picked and first relaxed these sites, and r²SCAN in the DFT code relaxed them further wherever its forces asked for that. A site's number names a place in that clean boundary, and is the same for every solute in this metal. Its count can take in other sites that are nearly alike.\n  Σ5(210) tilt, clean 1.48 J/m² at 0 K:\n    -0.92 eV, counted as 6.2 sites/nm² (in place of one Rh, 0.0 Å from site 2, 12 neighbours at 2.83–2.88 Å and the next at 3.80)\n    -0.62 eV, counted as 6.2 sites/nm² (in place of one Rh, 0.3 Å from site 3, 11 neighbours at 2.69–2.99 Å and the next at 3.40)\n    -0.55 eV, counted as 6.2 sites/nm² (in place of one Rh, 0.3 Å from site 3, 11 neighbours at 2.69–3.04 Å and the next at 3.37)\n  Σ9(221) tilt, clean 1.19 J/m² at 0 K:\n    -0.31 eV, counted as 9.2 sites/nm² (in place of one Rh, 0.1 Å from site 3, with like sites only 2.69 Å apart, 12 neighbours at 2.69–3.15 Å and the next at 3.58)\n    -0.24 eV, counted as 9.2 sites/nm² (in place of one Rh, 0.1 Å from site 2, with like sites only 2.69 Å apart, 11 neighbours at 2.57–3.11 Å and the next at 3.61)\n    -0.17 eV, counted as 9.2 sites/nm² (in place of one Rh, 0.1 Å from site 4, with like sites only 2.69 Å apart, 11 neighbours at 2.68–2.84 Å and the next at 3.62)\n  Σ5(100) twist, clean 1.22 J/m² at 0 K:\n    -0.75 eV, counted as 5.5 sites/nm² (in place of one Rh, 0.0 Å from site 2, 12 neighbours at 2.79–2.84 Å and the next at 3.77)\n    -0.36 eV, counted as 22.2 sites/nm² (in place of one Rh, 0.1 Å from site 1, with like sites only 2.46 Å apart, 10 neighbours at 2.55–2.83 Å and the next at 3.27)\nTo the three boundaries together, at 700 K and a quarter of a monolayer, the free energy of segregation is -0.63 eV. It would be -0.63 without the vibrations and thermal expansion, which are the learned potential's, on the structures that it relaxed.", "cells": [{"cell": "clean grain", "k_mesh": [6, 6, 6], "energy_eV": -692849.3279165209, "stress_GPa": [[-0.2297, 0.0, -0.0], [0.0, -0.2297, 0.0], [-0.0, 0.0, -0.2297]], "total_site_moment_bohr_magnetons": 0.0, "start_made_by": "the ideal lattice", "start_angstrom": {"symbols": ["Rh", "Rh", "Rh", "Rh", "Rh", "Rh", "Rh", "Rh", "Rh", "Rh", "Rh", "Rh", "Rh", "Rh", "Rh", "Rh", "Rh", "Rh", "Rh", "Rh", "Rh", "Rh", "Rh", "Rh", "Rh", "Rh", "Rh", "Rh", "Rh", "Rh", "Rh", "Rh", "Rh", "Rh", "Rh", "Rh", "Rh", "Rh", "Rh", "Rh", "Rh", "Rh", "Rh", "Rh", "Rh", "Rh", "Rh", "Rh", "Rh", "Rh", "Rh", "Rh", "Rh", "Rh", "Rh", "Rh", "Rh", "Rh", "Rh", "Rh", "Rh", "Rh", "Rh", "Rh", "Rh", "Rh", "Rh", "Rh", "Rh", "Rh", "Rh", "Rh", "Rh", "Rh", "Rh", "Rh", "Rh", "Rh", "Rh", "Rh", "Rh", "Rh", "Rh", "Rh", "Rh", "Rh", "Rh", "Rh", "Rh", "Rh", "Rh", "Rh", "Rh", "Rh", "Rh", "Rh", "Rh", "Rh", "Rh", "Rh", "Rh", "Rh", "Rh", "Rh", "Rh", "Rh", "Rh", "Rh"], "cell": [[11.3991, 0.0, 0.0], [0.0, 11.3991, 0.0], [0.0, 0.0, 11.3991]], "positions": [[0.0, 0.0, 0.0], [0.0, 1.89985, 1.89985], [1.89985, 0.0, 1.89985], [1.89985, 1.89985, 0.0], [0.0, 0.0, 3.7997], [0.0, 1.89985, 5.69955], [1.89985, 0.0, 5.69955], [1.89985, 1.89985, 3.7997], [0.0, 0.0, 7.5994], [0.0, 1.89985, 9.49925], [1.89985, 0.0, 9.49925], [1.89985, 1.89985, 7.5994], [0.0, 3.7997, 0.0], [0.0, 5.69955, 1.89985], [1.89985, 3.7997, 1.89985], [1.89985, 5.69955, 0.0], [0.0, 3.7997, 3.7997], [0.0, 5.69955, 5.69955], [1.89985, 3.7997, 5.69955], [1.89985, 5.69955, 3.7997], [0.0, 3.7997, 7.5994], [0.0, 5.69955, 9.49925], [1.89985, 3.7997, 9.49925], [1.89985, 5.69955, 7.5994], [0.0, 7.5994, 0.0], [0.0, 9.49925, 1.89985], [1.89985, 7.5994, 1.89985], [1.89985, 9.49925, 0.0], [0.0, 7.5994, 3.7997], [0.0, 9.49925, 5.69955], [1.89985, 7.5994, 5.69955], [1.89985, 9.49925, 3.7997], [0.0, 7.5994, 7.5994], [0.0, 9.49925, 9.49925], [1.89985, 7.5994, 9.49925], [1.89985, 9.49925, 7.5994], [3.7997, 0.0, 0.0], [3.7997, 1.89985, 1.89985], [5.69955, 0.0, 1.89985], [5.69955, 1.89985, 0.0], [3.7997, 0.0, 3.7997], [3.7997, 1.89985, 5.69955], [5.69955, 0.0, 5.69955], [5.69955, 1.89985, 3.7997], [3.7997, 0.0, 7.5994], [3.7997, 1.89985, 9.49925], [5.69955, 0.0, 9.49925], [5.69955, 1.89985, 7.5994], [3.7997, 3.7997, 0.0], [3.7997, 5.69955, 1.89985], [5.69955, 3.7997, 1.89985], [5.69955, 5.69955, 0.0], [3.7997, 3.7997, 3.7997], [3.7997, 5.69955, 5.69955], [5.69955, 3.7997, 5.69955], [5.69955, 5.69955, 3.7997], [3.7997, 3.7997, 7.5994], [3.7997, 5.69955, 9.49925], [5.69955, 3.7997, 9.49925], [5.69955, 5.69955, 7.5994], [3.7997, 7.5994, 0.0], [3.7997, 9.49925, 1.89985], [5.69955, 7.5994, 1.89985], [5.69955, 9.49925, 0.0], [3.7997, 7.5994, 3.7997], [3.7997, 9.49925, 5.69955], [5.69955, 7.5994, 5.69955], [5.69955, 9.49925, 3.7997], [3.7997, 7.5994, 7.5994], [3.7997, 9.49925, 9.49925], [5.69955, 7.5994, 9.49925], [5.69955, 9.49925, 7.5994], [7.5994, 0.0, 0.0], [7.5994, 1.89985, 1.89985], [9.49925, 0.0, 1.89985], [9.49925, 1.89985, 0.0], [7.5994, 0.0, 3.7997], [7.5994, 1.89985, 5.69955], [9.49925, 0.0, 5.69955], [9.49925, 1.89985, 3.7997], [7.5994, 0.0, 7.5994], [7.5994, 1.89985, 9.49925], [9.49925, 0.0, 9.49925], [9.49925, 1.89985, 7.5994], [7.5994, 3.7997, 0.0], [7.5994, 5.69955, 1.89985], [9.49925, 3.7997, 1.89985], [9.49925, 5.69955, 0.0], [7.5994, 3.7997, 3.7997], [7.5994, 5.69955, 5.69955], [9.49925, 3.7997, 5.69955], [9.49925, 5.69955, 3.7997], [7.5994, 3.7997, 7.5994], [7.5994, 5.69955, 9.49925], [9.49925, 3.7997, 9.49925], [9.49925, 5.69955, 7.5994], [7.5994, 7.5994, 0.0], [7.5994, 9.49925, 1.89985], [9.49925, 7.5994, 1.89985], [9.49925, 9.49925, 0.0], [7.5994, 7.5994, 3.7997], [7.5994, 9.49925, 5.69955], [9.49925, 7.5994, 5.69955], [9.49925, 9.49925, 3.7997], [7.5994, 7.5994, 7.5994], [7.5994, 9.49925, 9.49925], [9.49925, 7.5994, 9.49925], [9.49925, 9.49925, 7.5994]]}, "relaxed_by_dft_angstrom": {"symbols": ["Rh", "Rh", "Rh", "Rh", "Rh", "Rh", "Rh", "Rh", "Rh", "Rh", "Rh", "Rh", "Rh", "Rh", "Rh", "Rh", "Rh", "Rh", "Rh", "Rh", "Rh", "Rh", "Rh", "Rh", "Rh", "Rh", "Rh", "Rh", "Rh", "Rh", "Rh", "Rh", "Rh", "Rh", "Rh", "Rh", "Rh", "Rh", "Rh", "Rh", "Rh", "Rh", "Rh", "Rh", "Rh", "Rh", "Rh", "Rh", "Rh", "Rh", "Rh", "Rh", "Rh", "Rh", "Rh", "Rh", "Rh", "Rh", "Rh", "Rh", "Rh", "Rh", "Rh", "Rh", "Rh", "Rh", "Rh", "Rh", "Rh", "Rh", "Rh", "Rh", "Rh", "Rh", "Rh", "Rh", "Rh", "Rh", "Rh", "Rh", "Rh", "Rh", "Rh", "Rh", "Rh", "Rh", "Rh", "Rh", "Rh", "Rh", "Rh", "Rh", "Rh", "Rh", "Rh", "Rh", "Rh", "Rh", "Rh", "Rh", "Rh", "Rh", "Rh", "Rh", "Rh", "Rh", "Rh", "Rh"], "cell": [[11.3991, 0.0, 0.0], [0.0, 11.3991, 0.0], [0.0, 0.0, 11.3991]], "positions": [[-0.0, -0.0, -0.0], [-0.0, 1.89985, 1.89985], [1.89985, -0.0, 1.89985], [1.89985, 1.89985, -0.0], [-0.0, -0.0, 3.7997], [-0.0, 1.89985, 5.69955], [1.89985, -0.0, 5.69955], [1.89985, 1.89985, 3.7997], [-0.0, -0.0, 7.5994], [-0.0, 1.89985, 9.49925], [1.89985, -0.0, 9.49925], [1.89985, 1.89985, 7.5994], [-0.0, 3.7997, -0.0], [-0.0, 5.69955, 1.89985], [1.89985, 3.7997, 1.89985], [1.89985, 5.69955, -0.0], [-0.0, 3.7997, 3.7997], [-0.0, 5.69955, 5.69955], [1.89985, 3.7997, 5.69955], [1.89985, 5.69955, 3.7997], [-0.0, 3.7997, 7.5994], [-0.0, 5.69955, 9.49925], [1.89985, 3.7997, 9.49925], [1.89985, 5.69955, 7.5994], [-0.0, 7.5994, -0.0], [-0.0, 9.49925, 1.89985], [1.89985, 7.5994, 1.89985], [1.89985, 9.49925, -0.0], [-0.0, 7.5994, 3.7997], [-0.0, 9.49925, 5.69955], [1.89985, 7.5994, 5.69955], [1.89985, 9.49925, 3.7997], [-0.0, 7.5994, 7.5994], [-0.0, 9.49925, 9.49925], [1.89985, 7.5994, 9.49925], [1.89985, 9.49925, 7.5994], [3.7997, -0.0, -0.0], [3.7997, 1.89985, 1.89985], [5.69955, -0.0, 1.89985], [5.69955, 1.89985, -0.0], [3.7997, -0.0, 3.7997], [3.7997, 1.89985, 5.69955], [5.69955, -0.0, 5.69955], [5.69955, 1.89985, 3.7997], [3.7997, -0.0, 7.5994], [3.7997, 1.89985, 9.49925], [5.69955, -0.0, 9.49925], [5.69955, 1.89985, 7.5994], [3.7997, 3.7997, -0.0], [3.7997, 5.69955, 1.89985], [5.69955, 3.7997, 1.89985], [5.69955, 5.69955, -0.0], [3.7997, 3.7997, 3.7997], [3.7997, 5.69955, 5.69955], [5.69955, 3.7997, 5.69955], [5.69955, 5.69955, 3.7997], [3.7997, 3.7997, 7.5994], [3.7997, 5.69955, 9.49925], [5.69955, 3.7997, 9.49925], [5.69955, 5.69955, 7.5994], [3.7997, 7.5994, -0.0], [3.7997, 9.49925, 1.89985], [5.69955, 7.5994, 1.89985], [5.69955, 9.49925, -0.0], [3.7997, 7.5994, 3.7997], [3.7997, 9.49925, 5.69955], [5.69955, 7.5994, 5.69955], [5.69955, 9.49925, 3.7997], [3.7997, 7.5994, 7.5994], [3.7997, 9.49925, 9.49925], [5.69955, 7.5994, 9.49925], [5.69955, 9.49925, 7.5994], [7.5994, -0.0, -0.0], [7.5994, 1.89985, 1.89985], [9.49925, -0.0, 1.89985], [9.49925, 1.89985, -0.0], [7.5994, -0.0, 3.7997], [7.5994, 1.89985, 5.69955], [9.49925, -0.0, 5.69955], [9.49925, 1.89985, 3.7997], [7.5994, -0.0, 7.5994], [7.5994, 1.89985, 9.49925], [9.49925, -0.0, 9.49925], [9.49925, 1.89985, 7.5994], [7.5994, 3.7997, -0.0], [7.5994, 5.69955, 1.89985], [9.49925, 3.7997, 1.89985], [9.49925, 5.69955, -0.0], [7.5994, 3.7997, 3.7997], [7.5994, 5.69955, 5.69955], [9.49925, 3.7997, 5.69955], [9.49925, 5.69955, 3.7997], [7.5994, 3.7997, 7.5994], [7.5994, 5.69955, 9.49925], [9.49925, 3.7997, 9.49925], [9.49925, 5.69955, 7.5994], [7.5994, 7.5994, -0.0], [7.5994, 9.49925, 1.89985], [9.49925, 7.5994, 1.89985], [9.49925, 9.49925, -0.0], [7.5994, 7.5994, 3.7997], [7.5994, 9.49925, 5.69955], [9.49925, 7.5994, 5.69955], [9.49925, 9.49925, 3.7997], [7.5994, 7.5994, 7.5994], [7.5994, 9.49925, 9.49925], [9.49925, 7.5994, 9.49925], [9.49925, 9.49925, 7.5994]]}}, {"cell": "grain with one Cd", "site": "in place of one Rh, 12 neighbours at 2.74 Å and the next at 3.79", "energy_from_the_grain_eV": 0.0, "k_mesh": [6, 6, 6], "energy_eV": -694701.8717200293, "stress_GPa": [[-1.1322, -0.0, -0.0], [-0.0, -1.1322, -0.0], [-0.0, -0.0, -1.1322]], "total_site_moment_bohr_magnetons": 0.0, "start_made_by": "relaxation in the learned potential PET-OMat", "start_angstrom": {"symbols": ["Cd", "Rh", "Rh", "Rh", "Rh", "Rh", "Rh", "Rh", "Rh", "Rh", "Rh", "Rh", "Rh", "Rh", "Rh", "Rh", "Rh", "Rh", "Rh", "Rh", "Rh", "Rh", "Rh", "Rh", "Rh", "Rh", "Rh", "Rh", "Rh", "Rh", "Rh", "Rh", "Rh", "Rh", "Rh", "Rh", "Rh", "Rh", "Rh", "Rh", "Rh", "Rh", "Rh", "Rh", "Rh", "Rh", "Rh", "Rh", "Rh", "Rh", "Rh", "Rh", "Rh", "Rh", "Rh", "Rh", "Rh", "Rh", "Rh", "Rh", "Rh", "Rh", "Rh", "Rh", "Rh", "Rh", "Rh", "Rh", "Rh", "Rh", "Rh", "Rh", "Rh", "Rh", "Rh", "Rh", "Rh", "Rh", "Rh", "Rh", "Rh", "Rh", "Rh", "Rh", "Rh", "Rh", "Rh", "Rh", "Rh", "Rh", "Rh", "Rh", "Rh", "Rh", "Rh", "Rh", "Rh", "Rh", "Rh", "Rh", "Rh", "Rh", "Rh", "Rh", "Rh", "Rh", "Rh", "Rh"], "cell": [[11.3991, 0.0, 0.0], [0.0, 11.3991, 0.0], [0.0, 0.0, 11.3991]], "positions": [[0.001142, 0.002503, 0.005775], [0.001142, 1.942271, 1.945543], [1.940909, 0.002503, 1.945543], [1.940909, 1.942271, 0.005775], [0.001142, 0.002503, 3.793676], [0.001142, 1.902713, 5.705325], [1.901351, 0.002503, 5.705325], [1.904099, 1.905461, 3.810444], [0.001142, 0.002503, 7.616974], [0.001142, 1.942271, 9.465107], [1.940909, 0.002503, 9.465107], [1.904099, 1.905461, 7.600206], [0.001142, 3.790404, 0.005775], [0.001142, 5.702053, 1.905985], [1.904099, 3.807172, 1.908733], [1.901351, 5.702053, 0.005775], [0.001142, 3.813534, 3.816806], [0.001142, 5.702053, 5.705325], [1.904674, 3.803958, 5.705325], [1.904674, 5.702053, 3.807229], [0.001142, 3.813534, 7.593845], [0.001142, 5.702053, 9.504666], [1.904099, 3.807172, 9.501917], [1.904674, 5.702053, 7.603421], [0.001142, 7.613702, 0.005775], [0.001142, 9.461835, 1.945543], [1.904099, 7.596934, 1.908733], [1.940909, 9.461835, 0.005775], [0.001142, 7.590573, 3.816806], [0.001142, 9.501394, 5.705325], [1.904674, 7.600149, 5.705325], [1.904099, 9.498645, 3.810444], [0.001142, 7.590573, 7.593845], [0.001142, 9.461835, 9.465107], [1.904099, 7.596934, 9.501917], [1.904099, 9.498645, 7.600206], [3.789043, 0.002503, 0.005775], [3.80581, 1.905461, 1.908733], [5.700692, 0.002503, 1.905985], [5.700692, 1.902713, 0.005775], [3.812172, 0.002503, 3.816806], [3.802596, 1.906036, 5.705325], [5.700692, 0.002503, 5.705325], [5.700692, 1.906036, 3.807229], [3.812172, 0.002503, 7.593845], [3.80581, 1.905461, 9.501917], [5.700692, 0.002503, 9.504666], [5.700692, 1.906036, 7.603421], [3.812172, 3.813534, 0.005775], [3.802596, 5.702053, 1.909308], [5.700692, 3.803958, 1.909308], [5.700692, 5.702053, 0.005775], [3.802114, 3.803476, 3.806748], [3.802724, 5.702053, 5.705325], [5.700692, 3.804086, 5.705325], [5.700692, 5.702053, 3.807358], [3.802114, 3.803476, 7.603903], [3.802596, 5.702053, 9.501343], [5.700692, 3.803958, 9.501343], [5.700692, 5.702053, 7.603292], [3.812172, 7.590573, 0.005775], [3.80581, 9.498645, 1.908733], [5.700692, 7.600149, 1.909308], [5.700692, 9.501394, 0.005775], [3.802114, 7.600631, 3.806748], [3.802596, 9.498071, 5.705325], [5.700692, 7.60002, 5.705325], [5.700692, 9.498071, 3.807229], [3.802114, 7.600631, 7.603903], [3.80581, 9.498645, 9.501917], [5.700692, 7.600149, 9.501343], [5.700692, 9.498071, 7.603421], [7.612341, 0.002503, 0.005775], [7.595573, 1.905461, 1.908733], [9.460474, 0.002503, 1.945543], [9.460474, 1.942271, 0.005775], [7.589211, 0.002503, 3.816806], [7.598787, 1.906036, 5.705325], [9.500032, 0.002503, 5.705325], [9.497284, 1.905461, 3.810444], [7.589211, 0.002503, 7.593845], [7.595573, 1.905461, 9.501917], [9.460474, 0.002503, 9.465107], [9.497284, 1.905461, 7.600206], [7.589211, 3.813534, 0.005775], [7.598787, 5.702053, 1.909308], [9.497284, 3.807172, 1.908733], [9.500032, 5.702053, 0.005775], [7.599269, 3.803476, 3.806748], [7.598659, 5.702053, 5.705325], [9.496709, 3.803958, 5.705325], [9.496709, 5.702053, 3.807229], [7.599269, 3.803476, 7.603903], [7.598787, 5.702053, 9.501343], [9.497284, 3.807172, 9.501917], [9.496709, 5.702053, 7.603421], [7.589211, 7.590573, 0.005775], [7.595573, 9.498645, 1.908733], [9.497284, 7.596934, 1.908733], [9.460474, 9.461835, 0.005775], [7.599269, 7.600631, 3.806748], [7.598787, 9.498071, 5.705325], [9.496709, 7.600149, 5.705325], [9.497284, 9.498645, 3.810444], [7.599269, 7.600631, 7.603903], [7.595573, 9.498645, 9.501917], [9.497284, 7.596934, 9.501917], [9.497284, 9.498645, 7.600206]]}, "relaxed_by_dft_angstrom": {"symbols": ["Cd", "Rh", "Rh", "Rh", "Rh", "Rh", "Rh", "Rh", "Rh", "Rh", "Rh", "Rh", "Rh", "Rh", "Rh", "Rh", "Rh", "Rh", "Rh", "Rh", "Rh", "Rh", "Rh", "Rh", "Rh", "Rh", "Rh", "Rh", "Rh", "Rh", "Rh", "Rh", "Rh", "Rh", "Rh", "Rh", "Rh", "Rh", "Rh", "Rh", "Rh", "Rh", "Rh", "Rh", "Rh", "Rh", "Rh", "Rh", "Rh", "Rh", "Rh", "Rh", "Rh", "Rh", "Rh", "Rh", "Rh", "Rh", "Rh", "Rh", "Rh", "Rh", "Rh", "Rh", "Rh", "Rh", "Rh", "Rh", "Rh", "Rh", "Rh", "Rh", "Rh", "Rh", "Rh", "Rh", "Rh", "Rh", "Rh", "Rh", "Rh", "Rh", "Rh", "Rh", "Rh", "Rh", "Rh", "Rh", "Rh", "Rh", "Rh", "Rh", "Rh", "Rh", "Rh", "Rh", "Rh", "Rh", "Rh", "Rh", "Rh", "Rh", "Rh", "Rh", "Rh", "Rh", "Rh", "Rh"], "cell": [[11.3991, 0.0, 0.0], [0.0, 11.3991, 0.0], [0.0, 0.0, 11.3991]], "positions": [[0.001142, 0.002503, 0.005775], [0.001142, 1.938116, 1.941388], [1.936754, 0.002503, 1.941388], [1.936754, 1.938116, 0.005775], [0.001142, 0.002503, 3.792829], [0.001142, 1.901818, 5.705325], [1.900457, 0.002503, 5.705325], [1.903894, 1.905255, 3.809909], [0.001142, 0.002503, 7.617821], [0.001142, 1.938116, 9.469263], [1.936754, 0.002503, 9.469263], [1.903894, 1.905255, 7.600741], [0.001142, 3.789557, 0.005775], [0.001142, 5.702053, 1.90509], [1.903894, 3.806637, 1.908527], [1.900457, 5.702053, 0.005775], [0.001142, 3.813596, 3.816867], [0.001142, 5.702053, 5.705325], [1.904572, 3.803766, 5.705325], [1.904572, 5.702053, 3.807038], [0.001142, 3.813596, 7.593783], [0.001142, 5.702053, 9.50556], [1.903894, 3.806637, 9.502123], [1.904572, 5.702053, 7.603612], [0.001142, 7.614549, 0.005775], [0.001142, 9.465991, 1.941388], [1.903894, 7.59747, 1.908527], [1.936754, 9.465991, 0.005775], [0.001142, 7.590511, 3.816867], [0.001142, 9.502288, 5.705325], [1.904572, 7.60034, 5.705325], [1.903894, 9.498851, 3.809909], [0.001142, 7.590511, 7.593783], [0.001142, 9.465991, 9.469263], [1.903894, 7.59747, 9.502123], [1.903894, 9.498851, 7.600741], [3.788196, 0.002503, 0.005775], [3.805275, 1.905255, 1.908527], [5.700692, 0.002503, 1.90509], [5.700692, 1.901818, 0.005775], [3.812234, 0.002503, 3.816867], [3.802405, 1.905933, 5.705325], [5.700692, 0.002503, 5.705325], [5.700692, 1.905933, 3.807038], [3.812234, 0.002503, 7.593783], [3.805275, 1.905255, 9.502123], [5.700692, 0.002503, 9.50556], [5.700692, 1.905933, 7.603612], [3.812234, 3.813596, 0.005775], [3.802405, 5.702053, 1.909205], [5.700692, 3.803766, 1.909205], [5.700692, 5.702053, 0.005775], [3.801162, 3.802524, 3.805796], [3.802884, 5.702053, 5.705325], [5.700692, 3.804245, 5.705325], [5.700692, 5.702053, 3.807517], [3.801162, 3.802524, 7.604854], [3.802405, 5.702053, 9.501445], [5.700692, 3.803766, 9.501445], [5.700692, 5.702053, 7.603133], [3.812234, 7.590511, 0.005775], [3.805275, 9.498851, 1.908527], [5.700692, 7.60034, 1.909205], [5.700692, 9.502288, 0.005775], [3.801162, 7.601582, 3.805796], [3.802405, 9.498173, 5.705325], [5.700692, 7.599861, 5.705325], [5.700692, 9.498173, 3.807038], [3.801162, 7.601582, 7.604854], [3.805275, 9.498851, 9.502123], [5.700692, 7.60034, 9.501445], [5.700692, 9.498173, 7.603612], [7.613188, 0.002503, 0.005775], [7.596108, 1.905255, 1.908527], [9.464629, 0.002503, 1.941388], [9.464629, 1.938116, 0.005775], [7.589149, 0.002503, 3.816867], [7.598978, 1.905933, 5.705325], [9.500927, 0.002503, 5.705325], [9.497489, 1.905255, 3.809909], [7.589149, 0.002503, 7.593783], [7.596108, 1.905255, 9.502123], [9.464629, 0.002503, 9.469263], [9.497489, 1.905255, 7.600741], [7.589149, 3.813596, 0.005775], [7.598978, 5.702053, 1.909205], [9.497489, 3.806637, 1.908527], [9.500927, 5.702053, 0.005775], [7.600221, 3.802524, 3.805796], [7.5985, 5.702053, 5.705325], [9.496812, 3.803766, 5.705325], [9.496812, 5.702053, 3.807038], [7.600221, 3.802524, 7.604854], [7.598978, 5.702053, 9.501445], [9.497489, 3.806637, 9.502123], [9.496812, 5.702053, 7.603612], [7.589149, 7.590511, 0.005775], [7.596108, 9.498851, 1.908527], [9.497489, 7.59747, 1.908527], [9.464629, 9.465991, 0.005775], [7.600221, 7.601582, 3.805796], [7.598978, 9.498173, 5.705325], [9.496812, 7.60034, 5.705325], [9.497489, 9.498851, 3.809909], [7.600221, 7.601582, 7.604854], [7.596108, 9.498851, 9.502123], [9.497489, 7.59747, 9.502123], [9.497489, 9.498851, 7.600741]]}}, {"cell": "clean Σ5(210) tilt boundary", "k_mesh": [4, 4, 2], "energy_eV": -564531.9694971903, "stress_GPa": [[2.7026, -0.0021, 0.0071], [-0.0021, 3.1722, 0.1587], [0.0071, 0.1587, -0.5658]], "total_site_moment_bohr_magnetons": 0.0, "start_made_by": "relaxation in the learned potential PET-OMat", "start_angstrom": {"symbols": ["Rh", "Rh", "Rh", "Rh", "Rh", "Rh", "Rh", "Rh", "Rh", "Rh", "Rh", "Rh", "Rh", "Rh", "Rh", "Rh", "Rh", "Rh", "Rh", "Rh", "Rh", "Rh", "Rh", "Rh", "Rh", "Rh", "Rh", "Rh", "Rh", "Rh", "Rh", "Rh", "Rh", "Rh", "Rh", "Rh", "Rh", "Rh", "Rh", "Rh", "Rh", "Rh", "Rh", "Rh", "Rh", "Rh", "Rh", "Rh", "Rh", "Rh", "Rh", "Rh", "Rh", "Rh", "Rh", "Rh", "Rh", "Rh", "Rh", "Rh", "Rh", "Rh", "Rh", "Rh", "Rh", "Rh", "Rh", "Rh", "Rh", "Rh", "Rh", "Rh", "Rh", "Rh", "Rh", "Rh", "Rh", "Rh", "Rh", "Rh", "Rh", "Rh", "Rh", "Rh", "Rh", "Rh", "Rh", "Rh"], "cell": [[7.5994, 0.0, 0.0], [0.0, 8.496387, -0.0], [1.89985, 0.849639, 19.427952]], "positions": [[7.596911, 0.836506, 15.005157], [1.896369, 2.531126, 16.192965], [7.596736, 4.255372, 16.850908], [7.596202, 1.684321, 17.705224], [1.896916, 3.423591, 18.623136], [9.496201, 0.852896, 19.439225], [1.896686, 1.680757, 0.827361], [3.796801, 3.420027, 1.745274], [3.796267, 0.848975, 2.59959], [1.897233, 2.573221, 3.257532], [1.896242, 8.516035, 4.44534], [1.897138, 2.530826, 13.818688], [3.796963, 4.25387, 13.189652], [7.596602, 1.695828, 12.287103], [1.897002, 3.428411, 11.379844], [1.896753, 0.853775, 10.612865], [7.596351, 2.552174, 9.725249], [1.896849, 4.250572, 8.837632], [1.896601, 1.675936, 8.070653], [3.7964, 3.408519, 7.163394], [7.59604, 0.850477, 6.260846], [1.896464, 2.573521, 5.631809], [1.897361, 5.0847, 15.005157], [3.796219, 6.77932, 16.192965], [1.897186, 8.503566, 16.850908], [1.896652, 5.932514, 17.705224], [3.796766, 7.671784, 18.623136], [3.796651, 5.10109, 19.439225], [3.796536, 5.928951, 0.827361], [5.696651, 7.668221, 1.745274], [5.696117, 5.097169, 2.59959], [3.797083, 6.821415, 3.257532], [3.796092, 4.267841, 4.44534], [3.796988, 6.77902, 13.818688], [5.696813, 8.502064, 13.189652], [1.897052, 5.944022, 12.287103], [3.796852, 7.676605, 11.379844], [3.796603, 5.101969, 10.612865], [1.896801, 6.800368, 9.725249], [3.796699, 8.498766, 8.837632], [3.796451, 5.92413, 8.070653], [5.69625, 7.656713, 7.163394], [1.89649, 5.098671, 6.260846], [3.796314, 6.821715, 5.631809], [3.797211, 0.836506, 15.005157], [5.696069, 2.531126, 16.192965], [3.797036, 4.255372, 16.850908], [3.796502, 1.684321, 17.705224], [5.696616, 3.423591, 18.623136], [5.696501, 0.852896, 19.439225], [5.696386, 1.680757, 0.827361], [7.596501, 3.420027, 1.745274], [7.595967, 0.848975, 2.59959], [5.696933, 2.573221, 3.257532], [5.695942, 8.516035, 4.44534], [5.696838, 2.530826, 13.818688], [7.596663, 4.25387, 13.189652], [3.796902, 1.695828, 12.287103], [5.696702, 3.428411, 11.379844], [5.696453, 0.853775, 10.612865], [3.796651, 2.552174, 9.725249], [5.696549, 4.250572, 8.837632], [5.696301, 1.675936, 8.070653], [7.5961, 3.408519, 7.163394], [3.79634, 0.850477, 6.260846], [5.696164, 2.573521, 5.631809], [5.697061, 5.0847, 15.005157], [7.595919, 6.77932, 16.192965], [5.696886, 8.503566, 16.850908], [5.696352, 5.932514, 17.705224], [7.596466, 7.671784, 18.623136], [7.596351, 5.10109, 19.439225], [7.596236, 5.928951, 0.827361], [1.896951, 7.668221, 1.745274], [1.896417, 5.097169, 2.59959], [7.596783, 6.821415, 3.257532], [7.595792, 4.267841, 4.44534], [7.596688, 6.77902, 13.818688], [1.897113, 8.502064, 13.189652], [5.696752, 5.944022, 12.287103], [7.596552, 7.676605, 11.379844], [7.596303, 5.101969, 10.612865], [5.696501, 6.800368, 9.725249], [7.596399, 8.498766, 8.837632], [7.596151, 5.92413, 8.070653], [1.89655, 7.656713, 7.163394], [5.69619, 5.098671, 6.260846], [7.596014, 6.821715, 5.631809]]}, "relaxed_by_dft_angstrom": {"symbols": ["Rh", "Rh", "Rh", "Rh", "Rh", "Rh", "Rh", "Rh", "Rh", "Rh", "Rh", "Rh", "Rh", "Rh", "Rh", "Rh", "Rh", "Rh", "Rh", "Rh", "Rh", "Rh", "Rh", "Rh", "Rh", "Rh", "Rh", "Rh", "Rh", "Rh", "Rh", "Rh", "Rh", "Rh", "Rh", "Rh", "Rh", "Rh", "Rh", "Rh", "Rh", "Rh", "Rh", "Rh", "Rh", "Rh", "Rh", "Rh", "Rh", "Rh", "Rh", "Rh", "Rh", "Rh", "Rh", "Rh", "Rh", "Rh", "Rh", "Rh", "Rh", "Rh", "Rh", "Rh", "Rh", "Rh", "Rh", "Rh", "Rh", "Rh", "Rh", "Rh", "Rh", "Rh", "Rh", "Rh", "Rh", "Rh", "Rh", "Rh", "Rh", "Rh", "Rh", "Rh", "Rh", "Rh", "Rh", "Rh"], "cell": [[7.5994, 0.0, 0.0], [0.0, 8.496387, 0.0], [1.89985, 0.849639, 19.427952]], "positions": [[7.595962, 0.841296, 15.005958], [1.896758, 2.525566, 16.189626], [7.596158, 4.248913, 16.848943], [7.596286, 1.689015, 17.716174], [1.896842, 3.413995, 18.619415], [9.496201, 0.852897, 19.439225], [1.896761, 1.690352, 0.831082], [3.796716, 3.415333, 1.734323], [3.796845, 0.855435, 2.601555], [1.896845, 2.578782, 3.260871], [1.89719, 8.511245, 4.444539], [1.896626, 2.529513, 13.820144], [3.796508, 4.249525, 13.188499], [7.596105, 1.703137, 12.272318], [1.896562, 3.425291, 11.381947], [1.896592, 0.853884, 10.609467], [7.596351, 2.552174, 9.725249], [1.89701, 4.250464, 8.84103], [1.89704, 1.679057, 8.068551], [3.796898, 3.40121, 7.178179], [7.596494, 0.854823, 6.261998], [1.896976, 2.574835, 5.630353], [1.896412, 5.08949, 15.005958], [3.796608, 6.773759, 16.189626], [1.896608, 8.497106, 16.848943], [1.896736, 5.937208, 17.716174], [3.796692, 7.662189, 18.619415], [3.796651, 5.10109, 19.439225], [3.796611, 5.938546, 0.831082], [5.696566, 7.663527, 1.734323], [5.696695, 5.103628, 2.601555], [3.796695, 6.826975, 3.260871], [3.79704, 4.263051, 4.444539], [3.796476, 6.777706, 13.820144], [5.696358, 8.497718, 13.188499], [1.896555, 5.951331, 12.272318], [3.796412, 7.673484, 11.381947], [3.796442, 5.102077, 10.609467], [1.896801, 6.800367, 9.725249], [3.79686, 8.498657, 8.84103], [3.79689, 5.92725, 8.068551], [5.696748, 7.649404, 7.178179], [1.896944, 5.103017, 6.261998], [3.796826, 6.823028, 5.630353], [3.796262, 0.841296, 15.005958], [5.696458, 2.525566, 16.189626], [3.796458, 4.248913, 16.848943], [3.796586, 1.689015, 17.716174], [5.696542, 3.413995, 18.619415], [5.696501, 0.852897, 19.439225], [5.696461, 1.690352, 0.831082], [7.596416, 3.415333, 1.734323], [7.596545, 0.855435, 2.601555], [5.696545, 2.578782, 3.260871], [5.69689, 8.511245, 4.444539], [5.696326, 2.529513, 13.820144], [7.596208, 4.249525, 13.188499], [3.796405, 1.703137, 12.272318], [5.696262, 3.425291, 11.381947], [5.696292, 0.853884, 10.609467], [3.796651, 2.552174, 9.725249], [5.69671, 4.250464, 8.84103], [5.69674, 1.679057, 8.068551], [7.596598, 3.40121, 7.178179], [3.796794, 0.854823, 6.261998], [5.696676, 2.574835, 5.630353], [5.696112, 5.08949, 15.005958], [7.596308, 6.773759, 16.189626], [5.696308, 8.497106, 16.848943], [5.696436, 5.937208, 17.716174], [7.596392, 7.662189, 18.619415], [7.596351, 5.10109, 19.439225], [7.596311, 5.938546, 0.831082], [1.896866, 7.663527, 1.734323], [1.896995, 5.103628, 2.601555], [7.596395, 6.826975, 3.260871], [7.59674, 4.263051, 4.444539], [7.596176, 6.777706, 13.820144], [1.896658, 8.497718, 13.188499], [5.696255, 5.951331, 12.272318], [7.596112, 7.673484, 11.381947], [7.596142, 5.102077, 10.609467], [5.696501, 6.800367, 9.725249], [7.59656, 8.498657, 8.84103], [7.59659, 5.92725, 8.068551], [1.897048, 7.649404, 7.178179], [5.696644, 5.103017, 6.261998], [7.596526, 6.823028, 5.630353]]}}, {"cell": "Σ5(210) tilt boundary with one Cd", "site": "in place of one Rh, 0.0 Å from site 2, 12 neighbours at 2.83–2.88 Å and the next at 3.80", "energy_from_the_grain_eV": -0.918, "k_mesh": [4, 4, 2], "energy_eV": -566385.4298021593, "stress_GPa": [[1.6555, -0.0015, 0.0086], [-0.0015, 2.1229, 0.1023], [0.0086, 0.1023, -1.7915]], "total_site_moment_bohr_magnetons": 0.0, "start_made_by": "relaxation in the learned potential PET-OMat", "start_angstrom": {"symbols": ["Rh", "Rh", "Rh", "Rh", "Rh", "Rh", "Rh", "Rh", "Rh", "Rh", "Rh", "Rh", "Rh", "Rh", "Rh", "Rh", "Rh", "Rh", "Rh", "Rh", "Rh", "Rh", "Cd", "Rh", "Rh", "Rh", "Rh", "Rh", "Rh", "Rh", "Rh", "Rh", "Rh", "Rh", "Rh", "Rh", "Rh", "Rh", "Rh", "Rh", "Rh", "Rh", "Rh", "Rh", "Rh", "Rh", "Rh", "Rh", "Rh", "Rh", "Rh", "Rh", "Rh", "Rh", "Rh", "Rh", "Rh", "Rh", "Rh", "Rh", "Rh", "Rh", "Rh", "Rh", "Rh", "Rh", "Rh", "Rh", "Rh", "Rh", "Rh", "Rh", "Rh", "Rh", "Rh", "Rh", "Rh", "Rh", "Rh", "Rh", "Rh", "Rh", "Rh", "Rh", "Rh", "Rh", "Rh", "Rh"], "cell": [[7.5994, 0.0, 0.0], [0.0, 8.496387, 0.0], [1.89985, 0.849639, 19.427952]], "positions": [[7.582929, 0.849929, 15.010881], [1.898137, 2.489638, 16.200938], [7.573228, 4.236121, 16.930848], [7.59618, 1.683869, 17.728633], [1.898261, 3.422455, 18.621442], [9.49804, 0.857756, 19.454331], [1.898477, 1.69661, 0.842478], [3.798259, 3.423794, 1.758371], [3.798281, 0.863922, 2.624586], [1.895235, 2.58265, 3.269914], [1.896679, 8.515921, 4.454578], [1.89505, 2.489565, 13.815671], [3.822559, 4.232116, 13.116578], [7.592113, 1.692603, 12.271435], [1.895231, 3.431341, 11.393074], [1.895317, 0.855689, 10.607157], [7.594275, 2.554481, 9.724934], [1.895758, 4.251102, 8.841739], [1.895568, 1.682192, 8.068155], [3.794692, 3.403385, 7.178675], [7.593973, 0.858851, 6.262968], [1.895343, 2.577538, 5.635329], [1.896987, 5.089635, 15.012503], [3.846151, 6.798409, 16.197644], [1.898177, 8.473529, 16.868064], [1.89808, 5.971922, 17.748806], [3.797886, 7.665212, 18.643923], [3.79492, 5.109684, 19.469957], [3.798095, 5.94383, 0.851261], [5.697931, 7.673148, 1.753033], [5.697995, 5.110613, 2.625325], [3.798587, 6.834584, 3.271172], [3.795957, 4.265337, 4.456383], [3.842951, 6.794181, 13.819957], [5.695496, 8.512112, 13.157283], [1.895529, 5.981765, 12.251178], [3.793829, 7.673818, 11.369462], [3.790616, 5.106668, 10.592311], [1.895384, 6.809863, 9.707611], [3.796302, 8.503971, 8.834956], [3.79552, 5.929719, 8.061609], [5.696211, 7.652068, 7.176042], [1.895899, 5.106304, 6.264255], [3.794537, 6.827398, 5.632996], [3.80793, 0.84844, 15.011059], [5.697604, 2.530269, 16.19785], [3.821679, 4.23623, 16.931124], [3.80021, 1.683927, 17.728853], [5.69828, 3.407755, 18.65277], [5.698055, 0.858321, 19.472542], [5.697749, 1.696529, 0.842014], [7.598246, 3.418933, 1.746697], [7.598292, 0.863157, 2.615316], [5.701431, 2.582434, 3.269093], [5.696781, 8.515943, 4.451499], [5.694886, 2.528554, 13.822804], [7.567167, 4.232331, 13.118019], [3.798591, 1.692415, 12.271485], [5.694982, 3.415566, 11.35963], [5.694926, 0.853837, 10.590173], [3.795554, 2.554356, 9.725021], [5.695243, 4.254311, 8.832592], [5.695216, 1.681927, 8.061667], [7.596935, 3.403451, 7.179096], [3.797097, 0.859229, 6.263104], [5.695414, 2.58086, 5.633372], [5.694219, 5.086587, 15.010285], [7.549665, 6.798866, 16.196842], [5.697824, 8.514895, 16.895068], [5.698237, 5.938063, 17.751126], [7.598482, 7.665105, 18.643436], [7.601469, 5.109765, 19.469816], [7.597693, 5.950241, 0.859631], [1.898825, 7.672849, 1.753147], [1.898858, 5.110782, 2.625226], [7.597785, 6.836757, 3.269809], [7.597104, 4.264297, 4.455221], [7.546997, 6.793852, 13.819875], [1.895309, 8.469425, 13.185852], [5.695192, 5.94914, 12.246087], [7.596011, 7.673687, 11.369451], [7.599109, 5.106502, 10.592655], [5.694828, 6.802594, 9.71662], [7.594443, 8.503907, 8.835157], [7.595002, 5.929274, 8.062781], [1.895718, 7.652822, 7.179325], [5.695672, 5.107738, 6.263024], [7.596074, 6.826223, 5.632342]]}, "relaxed_by_dft_angstrom": {"symbols": ["Rh", "Rh", "Rh", "Rh", "Rh", "Rh", "Rh", "Rh", "Rh", "Rh", "Rh", "Rh", "Rh", "Rh", "Rh", "Rh", "Rh", "Rh", "Rh", "Rh", "Rh", "Rh", "Cd", "Rh", "Rh", "Rh", "Rh", "Rh", "Rh", "Rh", "Rh", "Rh", "Rh", "Rh", "Rh", "Rh", "Rh", "Rh", "Rh", "Rh", "Rh", "Rh", "Rh", "Rh", "Rh", "Rh", "Rh", "Rh", "Rh", "Rh", "Rh", "Rh", "Rh", "Rh", "Rh", "Rh", "Rh", "Rh", "Rh", "Rh", "Rh", "Rh", "Rh", "Rh", "Rh", "Rh", "Rh", "Rh", "Rh", "Rh", "Rh", "Rh", "Rh", "Rh", "Rh", "Rh", "Rh", "Rh", "Rh", "Rh", "Rh", "Rh", "Rh", "Rh", "Rh", "Rh", "Rh", "Rh"], "cell": [[7.5994, 0.0, 0.0], [0.0, 8.496387, 0.0], [1.89985, 0.849639, 19.427952]], "positions": [[7.587945, 0.852799, 15.010557], [1.897618, 2.49275, 16.201914], [7.567217, 4.238518, 16.932893], [7.594489, 1.684563, 17.726097], [1.897646, 3.426123, 18.621003], [9.496934, 0.856917, 19.456029], [1.896434, 1.69416, 0.840945], [3.797932, 3.4247, 1.758241], [3.797548, 0.863302, 2.624373], [1.89532, 2.581559, 3.269306], [1.896059, 8.517607, 4.453676], [1.896285, 2.486939, 13.815823], [3.828495, 4.233886, 13.11739], [7.591316, 1.69224, 12.273674], [1.89599, 3.433191, 11.393359], [1.895724, 0.854016, 10.606432], [7.596615, 2.55331, 9.726757], [1.896437, 4.251414, 8.841101], [1.896427, 1.681762, 8.067756], [3.793457, 3.404056, 7.178749], [7.593885, 0.859461, 6.260404], [1.895724, 2.578517, 5.634897], [1.896793, 5.077001, 15.010004], [3.843764, 6.800323, 16.199234], [1.897366, 8.474789, 16.865508], [1.897524, 5.967483, 17.731867], [3.79587, 7.667924, 18.6442], [3.793007, 5.109379, 19.468953], [3.797705, 5.941774, 0.849116], [5.697295, 7.672821, 1.754457], [5.697224, 5.110072, 2.626653], [3.797402, 6.833163, 3.271795], [3.795296, 4.265929, 4.456369], [3.843476, 6.800071, 13.823057], [5.695856, 8.512901, 13.162086], [1.89603, 5.97466, 12.270227], [3.794096, 7.673982, 11.368433], [3.790766, 5.106509, 10.594716], [1.896158, 6.806657, 9.708593], [3.796582, 8.503454, 8.83285], [3.796947, 5.930306, 8.061637], [5.696333, 7.653138, 7.175406], [1.896657, 5.105968, 6.261276], [3.795191, 6.829078, 5.633709], [3.804769, 0.852511, 15.010217], [5.697313, 2.529857, 16.1978], [3.82669, 4.238648, 16.932847], [3.799981, 1.684418, 17.726237], [5.697141, 3.410972, 18.653947], [5.69736, 0.85576, 19.469936], [5.698184, 1.694072, 0.840137], [7.59667, 3.418061, 1.747443], [7.597323, 0.860956, 2.617258], [5.700266, 2.579137, 3.269648], [5.697501, 8.516373, 4.453481], [5.695254, 2.529118, 13.823527], [7.563209, 4.233926, 13.11771], [3.800072, 1.692002, 12.273627], [5.695507, 3.416044, 11.357665], [5.695736, 0.851885, 10.590618], [3.794839, 2.55306, 9.727002], [5.695435, 4.255933, 8.830379], [5.695754, 1.681539, 8.062017], [7.598222, 3.404644, 7.179119], [3.798037, 0.85955, 6.259573], [5.695949, 2.583686, 5.634234], [5.696289, 5.087498, 15.010504], [7.55107, 6.800816, 16.199127], [5.697098, 8.515049, 16.887326], [5.697283, 5.938561, 17.750389], [7.59859, 7.667966, 18.644411], [7.6016, 5.109687, 19.469166], [7.596856, 5.946519, 0.858106], [1.897879, 7.672764, 1.753924], [1.897847, 5.110304, 2.623293], [7.597882, 6.833761, 3.271249], [7.597877, 4.266028, 4.455703], [7.547636, 6.799675, 13.823048], [1.89605, 8.468204, 13.183292], [5.695431, 5.946822, 12.251833], [7.597226, 7.674259, 11.368761], [7.600273, 5.106704, 10.594558], [5.695613, 6.799436, 9.719778], [7.595253, 8.503424, 8.833444], [7.594783, 5.928935, 8.063548], [1.89561, 7.654407, 7.177146], [5.695324, 5.107313, 6.258661], [7.595891, 6.827989, 5.633797]]}}, {"cell": "Σ5(210) tilt boundary with one Cd", "site": "in place of one Rh, 0.3 Å from site 3, 11 neighbours at 2.69–2.99 Å and the next at 3.40", "energy_from_the_grain_eV": -0.621, "k_mesh": [4, 4, 2], "energy_eV": -566385.1429512425, "stress_GPa": [[1.653, -0.0017, 0.003], [-0.0017, 1.9781, -0.0766], [0.003, -0.0766, -1.2532]], "total_site_moment_bohr_magnetons": 0.0, "start_made_by": "relaxation in the learned potential PET-OMat", "start_angstrom": {"symbols": ["Rh", "Rh", "Rh", "Rh", "Rh", "Rh", "Rh", "Rh", "Rh", "Rh", "Rh", "Rh", "Rh", "Rh", "Rh", "Rh", "Rh", "Rh", "Rh", "Rh", "Rh", "Rh", "Rh", "Rh", "Rh", "Rh", "Rh", "Rh", "Rh", "Rh", "Rh", "Rh", "Rh", "Rh", "Rh", "Rh", "Rh", "Rh", "Rh", "Rh", "Rh", "Rh", "Rh", "Rh", "Rh", "Rh", "Rh", "Rh", "Rh", "Rh", "Rh", "Rh", "Rh", "Rh", "Rh", "Rh", "Cd", "Rh", "Rh", "Rh", "Rh", "Rh", "Rh", "Rh", "Rh", "Rh", "Rh", "Rh", "Rh", "Rh", "Rh", "Rh", "Rh", "Rh", "Rh", "Rh", "Rh", "Rh", "Rh", "Rh", "Rh", "Rh", "Rh", "Rh", "Rh", "Rh", "Rh", "Rh"], "cell": [[7.5994, 0.0, 0.0], [0.0, 8.496387, 0.0], [1.89985, 0.849639, 19.427952]], "positions": [[7.595763, 0.885104, 14.999473], [1.89269, 2.628599, 16.178825], [7.59608, 4.31144, 16.866251], [7.596708, 1.765281, 17.720166], [1.893611, 3.478159, 18.637083], [9.495562, 0.921992, 19.440488], [1.897225, 1.756503, 0.839792], [3.797988, 3.47909, 1.747698], [3.797584, 0.915776, 2.609034], [1.896969, 2.646386, 3.261345], [1.896403, 8.5203, 4.436005], [1.995878, 2.396446, 13.822584], [3.795911, 4.203015, 13.181617], [7.596233, 1.62518, 12.276635], [1.896564, 3.360589, 11.383798], [1.890385, 0.785071, 10.595298], [7.595759, 2.499926, 9.733904], [1.896604, 4.19784, 8.840766], [1.900369, 1.63121, 8.071082], [3.796828, 3.357369, 7.168871], [7.596167, 0.813999, 6.261847], [1.89467, 2.520659, 5.626658], [2.008924, 5.186155, 15.09324], [3.796802, 6.862962, 16.214191], [1.894054, 8.571498, 16.85626], [1.892997, 6.00635, 17.742281], [3.797117, 7.7361, 18.637535], [3.797299, 5.169366, 19.462275], [3.796196, 6.007125, 0.846789], [5.697865, 7.724784, 1.734955], [5.697645, 5.164539, 2.613191], [3.798202, 6.902664, 3.261867], [3.796312, 4.26984, 4.43416], [3.796462, 6.716654, 13.804219], [5.679887, 8.43716, 13.165785], [1.885588, 5.913113, 12.261266], [3.795853, 7.608874, 11.369683], [3.796286, 5.042682, 10.611226], [1.89395, 6.740921, 9.712095], [3.796506, 8.443786, 8.831015], [3.796335, 5.873946, 8.06889], [5.693849, 7.604655, 7.169381], [1.898432, 5.060114, 6.25789], [3.796294, 6.765659, 5.624451], [3.795855, 0.775788, 15.002562], [5.699874, 2.628233, 16.178415], [3.796607, 4.307914, 16.911789], [3.796789, 1.757139, 17.717871], [5.700659, 3.478163, 18.636794], [5.698055, 0.922182, 19.440541], [5.696914, 1.754482, 0.843823], [7.59643, 3.479375, 1.747657], [7.596999, 0.91527, 2.60906], [5.697106, 2.647351, 3.262584], [5.696837, 8.518889, 4.434386], [5.597821, 2.396269, 13.822345], [7.5963, 4.160127, 13.495101], [3.796389, 1.64157, 12.208211], [5.694171, 3.360265, 11.383039], [5.701729, 0.7849, 10.595079], [3.796134, 2.501481, 9.707425], [5.696482, 4.19802, 8.840366], [5.692414, 1.631188, 8.071146], [7.596535, 3.353906, 7.180161], [3.796327, 0.813275, 6.257675], [5.698212, 2.520063, 5.62706], [5.582278, 5.18631, 15.092899], [7.596802, 6.821711, 16.192401], [5.699421, 8.57146, 16.856914], [5.701337, 6.006348, 17.74219], [7.596438, 7.732865, 18.622999], [7.596626, 5.171905, 19.455591], [7.597526, 6.006222, 0.845508], [1.89687, 7.728783, 1.743179], [1.897238, 5.165249, 2.615815], [7.595552, 6.901895, 3.264081], [7.596387, 4.268361, 4.438026], [7.595883, 6.851924, 13.835464], [1.912785, 8.4377, 13.166129], [5.706853, 5.913124, 12.260884], [7.595541, 7.595991, 11.360412], [7.595676, 5.038994, 10.603176], [5.698375, 6.741004, 9.712], [7.596102, 8.444982, 8.822764], [7.596145, 5.876363, 8.055631], [1.899716, 7.604476, 7.169711], [5.694304, 5.060029, 6.257458], [7.596123, 6.76701, 5.628808]]}, "relaxed_by_dft_angstrom": {"symbols": ["Rh", "Rh", "Rh", "Rh", "Rh", "Rh", "Rh", "Rh", "Rh", "Rh", "Rh", "Rh", "Rh", "Rh", "Rh", "Rh", "Rh", "Rh", "Rh", "Rh", "Rh", "Rh", "Rh", "Rh", "Rh", "Rh", "Rh", "Rh", "Rh", "Rh", "Rh", "Rh", "Rh", "Rh", "Rh", "Rh", "Rh", "Rh", "Rh", "Rh", "Rh", "Rh", "Rh", "Rh", "Rh", "Rh", "Rh", "Rh", "Rh", "Rh", "Rh", "Rh", "Rh", "Rh", "Rh", "Rh", "Cd", "Rh", "Rh", "Rh", "Rh", "Rh", "Rh", "Rh", "Rh", "Rh", "Rh", "Rh", "Rh", "Rh", "Rh", "Rh", "Rh", "Rh", "Rh", "Rh", "Rh", "Rh", "Rh", "Rh", "Rh", "Rh", "Rh", "Rh", "Rh", "Rh", "Rh", "Rh"], "cell": [[7.5994, 0.0, 0.0], [0.0, 8.496387, 0.0], [1.89985, 0.849639, 19.427952]], "positions": [[7.596413, 0.883212, 15.005537], [1.884523, 2.636532, 16.176149], [7.596385, 4.324013, 16.87084], [7.596388, 1.772202, 17.723225], [1.894928, 3.485764, 18.634566], [9.496116, 0.926734, 19.438947], [1.896871, 1.760798, 0.839577], [3.796388, 3.486527, 1.748631], [3.798182, 0.921583, 2.608212], [1.895872, 2.654522, 3.261072], [1.89661, 8.52324, 4.432468], [1.994832, 2.388698, 13.822146], [3.796434, 4.201887, 13.191515], [7.595903, 1.618426, 12.279058], [1.895945, 3.35541, 11.385326], [1.890468, 0.779156, 10.597856], [7.596015, 2.493895, 9.73416], [1.894898, 4.190936, 8.845163], [1.900874, 1.623231, 8.072744], [3.796461, 3.355461, 7.168799], [7.596462, 0.807667, 6.261262], [1.895984, 2.512892, 5.625206], [2.002551, 5.189864, 15.093108], [3.796817, 6.867562, 16.213021], [1.890381, 8.576356, 16.85316], [1.895789, 6.012063, 17.739646], [3.797335, 7.745717, 18.633253], [3.797583, 5.172891, 19.457331], [3.795133, 6.012556, 0.846854], [5.697793, 7.732927, 1.738898], [5.697021, 5.171282, 2.613777], [3.796636, 6.910812, 3.261631], [3.796536, 4.272798, 4.431637], [3.796082, 6.721, 13.80487], [5.682451, 8.43366, 13.171778], [1.887161, 5.903474, 12.271051], [3.79619, 7.609818, 11.368792], [3.796091, 5.040916, 10.615288], [1.894364, 6.734729, 9.712345], [3.796679, 8.434514, 8.828055], [3.796707, 5.863684, 8.076575], [5.693427, 7.601186, 7.166835], [1.898331, 5.054176, 6.25792], [3.796675, 6.755037, 5.623387], [3.796201, 0.77414, 15.004975], [5.709426, 2.636425, 16.176234], [3.797087, 4.31101, 16.895424], [3.796977, 1.763466, 17.708023], [5.698801, 3.485454, 18.634892], [5.69704, 0.92712, 19.439772], [5.696907, 1.760757, 0.841785], [7.597073, 3.487742, 1.746624], [7.595639, 0.922184, 2.606975], [5.698007, 2.658713, 3.261573], [5.696992, 8.521752, 4.433634], [5.597657, 2.388968, 13.822413], [7.596126, 4.161639, 13.475528], [3.796271, 1.633624, 12.215996], [5.696374, 3.355598, 11.384969], [5.701959, 0.779138, 10.598067], [3.796354, 2.495839, 9.704814], [5.69805, 4.191013, 8.84465], [5.692204, 1.623721, 8.07302], [7.596319, 3.349222, 7.179814], [3.796257, 0.806057, 6.252756], [5.697127, 2.510624, 5.625071], [5.589867, 5.189471, 15.091924], [7.596762, 6.835538, 16.197138], [5.703139, 8.575969, 16.853438], [5.697773, 6.011804, 17.738919], [7.596176, 7.740767, 18.626293], [7.595879, 5.178086, 19.456104], [7.598163, 6.010751, 0.844081], [1.896056, 7.736504, 1.743023], [1.896986, 5.171171, 2.615274], [7.596992, 6.91163, 3.263439], [7.597059, 4.273004, 4.434475], [7.595515, 6.839558, 13.836993], [1.909982, 8.433446, 13.171663], [5.705095, 5.903497, 12.270979], [7.595908, 7.587697, 11.362914], [7.596107, 5.030693, 10.610883], [5.698265, 6.734523, 9.712701], [7.595995, 8.436741, 8.823965], [7.596046, 5.870268, 8.053345], [1.89939, 7.600899, 7.167044], [5.694808, 5.05338, 6.257345], [7.595928, 6.758028, 5.626378]]}}, {"cell": "Σ5(210) tilt boundary with one Cd", "site": "in place of one Rh, 0.3 Å from site 3, 11 neighbours at 2.69–3.04 Å and the next at 3.37", "energy_from_the_grain_eV": -0.554, "k_mesh": [4, 4, 2], "energy_eV": -566385.0758724997, "stress_GPa": [[1.6781, -0.0023, 0.0024], [-0.0023, 1.9288, 0.3522], [0.0024, 0.3522, -1.2412]], "total_site_moment_bohr_magnetons": 0.0, "start_made_by": "relaxation in the learned potential PET-OMat", "start_angstrom": {"symbols": ["Rh", "Rh", "Rh", "Rh", "Rh", "Rh", "Rh", "Rh", "Rh", "Rh", "Rh", "Rh", "Rh", "Rh", "Rh", "Rh", "Rh", "Rh", "Rh", "Rh", "Rh", "Rh", "Rh", "Rh", "Rh", "Rh", "Rh", "Rh", "Rh", "Rh", "Rh", "Rh", "Rh", "Rh", "Rh", "Rh", "Rh", "Rh", "Rh", "Rh", "Rh", "Rh", "Rh", "Rh", "Rh", "Rh", "Rh", "Rh", "Rh", "Rh", "Rh", "Rh", "Cd", "Rh", "Rh", "Rh", "Rh", "Rh", "Rh", "Rh", "Rh", "Rh", "Rh", "Rh", "Rh", "Rh", "Rh", "Rh", "Rh", "Rh", "Rh", "Rh", "Rh", "Rh", "Rh", "Rh", "Rh", "Rh", "Rh", "Rh", "Rh", "Rh", "Rh", "Rh", "Rh", "Rh", "Rh", "Rh"], "cell": [[7.5994, 0.0, 0.0], [0.0, 8.496387, 0.0], [1.89985, 0.849639, 19.427952]], "positions": [[7.593659, 0.854435, 14.9906], [1.8969, 2.613932, 16.186122], [7.590396, 4.316977, 16.852427], [7.59933, 1.762205, 17.716221], [1.897277, 3.489625, 18.632901], [9.496786, 0.931885, 19.426585], [1.896497, 1.774591, 0.832155], [3.797766, 3.503467, 1.671687], [3.79671, 0.924031, 2.588881], [1.9956, 2.737041, 3.263958], [2.005329, 8.422464, 4.535581], [1.896741, 2.467482, 13.819879], [3.795715, 4.200358, 13.197303], [7.596505, 1.650587, 12.277771], [1.896039, 3.367507, 11.391743], [1.895581, 0.794129, 10.620749], [7.595746, 2.495713, 9.734785], [1.895012, 4.187978, 8.84668], [1.893206, 1.622257, 8.085108], [3.796411, 3.344665, 7.178556], [7.595826, 0.802296, 6.27813], [1.892707, 2.481869, 5.617865], [1.894967, 5.099727, 14.995624], [3.799444, 6.85855, 16.177234], [1.897087, 8.568128, 16.823615], [1.897138, 6.009242, 17.693711], [3.79265, 7.747251, 18.609499], [3.792957, 5.19029, 19.420018], [3.797124, 6.026081, 0.816006], [5.711871, 7.728778, 1.728606], [5.680418, 5.18784, 2.572912], [3.797119, 6.912499, 3.243062], [3.796951, 4.344836, 4.433704], [3.79735, 6.713361, 13.816935], [5.695661, 8.449818, 13.194827], [1.896759, 5.896004, 12.279093], [3.795508, 7.615349, 11.394081], [3.795537, 5.040649, 10.61755], [1.897022, 6.739856, 9.736988], [3.796416, 8.437544, 8.865688], [3.796073, 5.861648, 8.086321], [5.700264, 7.591374, 7.200169], [1.893579, 5.040368, 6.271563], [3.796284, 6.742707, 5.653342], [3.797588, 0.854408, 14.990611], [5.696789, 2.599139, 16.177508], [3.802862, 4.3168, 16.852287], [3.794795, 1.762477, 17.71633], [5.697137, 3.491115, 18.602273], [5.697114, 0.934018, 19.437113], [5.696847, 1.774798, 0.831219], [7.597391, 3.513925, 1.740211], [7.597382, 0.971035, 2.937569], [5.598929, 2.736603, 3.26374], [5.58815, 8.422924, 4.534637], [5.696121, 2.469397, 13.814368], [7.596703, 4.200988, 13.193788], [3.796022, 1.651811, 12.276349], [5.695368, 3.368257, 11.389041], [5.696403, 0.794441, 10.62002], [3.795817, 2.494616, 9.731301], [5.6975, 4.188182, 8.84578], [5.699637, 1.622241, 8.08479], [7.596353, 3.335658, 7.179351], [3.796393, 0.810637, 6.323745], [5.699352, 2.482381, 5.617788], [5.696497, 5.098328, 14.99149], [7.593907, 6.858779, 16.176473], [5.696575, 8.568977, 16.852545], [5.697093, 6.013367, 17.704495], [7.601552, 7.746962, 18.609542], [7.601634, 5.190308, 19.419762], [7.59683, 6.034425, 0.81031], [1.881754, 7.729104, 1.729149], [1.915356, 5.187815, 2.572655], [7.596648, 6.77167, 3.275726], [7.59612, 4.23623, 4.439978], [7.595094, 6.713646, 13.814905], [1.897053, 8.449204, 13.195977], [5.696017, 5.895693, 12.277469], [7.595592, 7.615361, 11.392194], [7.595996, 5.042976, 10.611092], [5.694733, 6.739822, 9.737124], [7.596018, 8.435278, 8.859663], [7.595945, 5.863541, 8.073937], [1.893513, 7.591376, 7.200226], [5.69883, 5.04061, 6.271481], [7.596107, 6.780694, 5.63477]]}, "relaxed_by_dft_angstrom": {"symbols": ["Rh", "Rh", "Rh", "Rh", "Rh", "Rh", "Rh", "Rh", "Rh", "Rh", "Rh", "Rh", "Rh", "Rh", "Rh", "Rh", "Rh", "Rh", "Rh", "Rh", "Rh", "Rh", "Rh", "Rh", "Rh", "Rh", "Rh", "Rh", "Rh", "Rh", "Rh", "Rh", "Rh", "Rh", "Rh", "Rh", "Rh", "Rh", "Rh", "Rh", "Rh", "Rh", "Rh", "Rh", "Rh", "Rh", "Rh", "Rh", "Rh", "Rh", "Rh", "Rh", "Cd", "Rh", "Rh", "Rh", "Rh", "Rh", "Rh", "Rh", "Rh", "Rh", "Rh", "Rh", "Rh", "Rh", "Rh", "Rh", "Rh", "Rh", "Rh", "Rh", "Rh", "Rh", "Rh", "Rh", "Rh", "Rh", "Rh", "Rh", "Rh", "Rh", "Rh", "Rh", "Rh", "Rh", "Rh", "Rh"], "cell": [[7.5994, 0.0, 0.0], [0.0, 8.496387, 0.0], [1.89985, 0.849639, 19.427952]], "positions": [[7.594627, 0.857096, 14.988813], [1.896556, 2.620365, 16.185868], [7.590133, 4.320269, 16.852861], [7.603163, 1.764807, 17.719146], [1.897052, 3.496917, 18.635636], [9.496571, 0.93751, 19.433979], [1.8985, 1.777697, 0.831445], [3.796885, 3.512118, 1.678324], [3.797182, 0.924716, 2.597288], [1.993819, 2.74228, 3.263135], [1.996575, 8.424632, 4.531042], [1.896192, 2.462165, 13.818755], [3.794573, 4.195135, 13.195012], [7.594963, 1.645664, 12.280513], [1.896139, 3.363306, 11.389987], [1.896607, 0.789425, 10.624056], [7.596293, 2.491549, 9.730591], [1.897128, 4.184053, 8.845362], [1.895566, 1.617426, 8.085337], [3.796371, 3.341955, 7.165719], [7.596046, 0.792766, 6.278095], [1.884562, 2.475897, 5.615197], [1.895896, 5.099734, 14.994441], [3.800521, 6.865767, 16.175863], [1.896659, 8.571146, 16.818844], [1.896938, 6.016441, 17.696824], [3.791085, 7.753954, 18.610948], [3.790881, 5.19506, 19.421489], [3.79648, 6.025188, 0.813236], [5.709907, 7.739514, 1.739227], [5.681277, 5.189006, 2.578364], [3.797008, 6.905732, 3.244554], [3.796809, 4.352371, 4.433957], [3.799251, 6.706016, 13.818118], [5.695126, 8.445746, 13.197541], [1.896134, 5.891753, 12.282714], [3.796137, 7.610867, 11.393893], [3.795411, 5.03648, 10.618683], [1.897544, 6.737909, 9.735244], [3.796759, 8.435878, 8.861009], [3.796697, 5.856406, 8.083266], [5.698756, 7.588504, 7.195707], [1.891589, 5.037403, 6.267423], [3.796693, 6.743717, 5.65273], [3.79768, 0.858785, 14.989668], [5.696794, 2.60259, 16.182106], [3.802807, 4.320362, 16.852678], [3.78974, 1.765492, 17.719163], [5.696627, 3.500233, 18.602673], [5.696422, 0.935559, 19.439417], [5.695077, 1.777794, 0.831084], [7.596541, 3.524129, 1.741286], [7.59648, 0.971511, 2.909684], [5.59994, 2.741975, 3.263188], [5.597046, 8.424822, 4.530778], [5.696455, 2.466364, 13.816326], [7.597875, 4.195618, 13.193761], [3.79737, 1.647718, 12.280404], [5.696433, 3.363438, 11.386885], [5.696035, 0.789704, 10.621693], [3.796269, 2.493036, 9.730196], [5.696091, 4.184293, 8.84486], [5.69767, 1.617466, 8.084426], [7.596309, 3.332158, 7.179671], [3.79673, 0.808507, 6.307677], [5.708588, 2.476049, 5.61523], [5.696802, 5.089441, 14.984619], [7.59269, 6.864318, 16.176102], [5.696437, 8.576072, 16.862542], [5.696424, 6.017019, 17.70271], [7.602136, 7.753856, 18.611116], [7.602289, 5.19509, 19.421532], [7.596734, 6.042532, 0.813178], [1.883508, 7.739656, 1.740366], [1.912345, 5.189489, 2.578763], [7.595644, 6.784699, 3.275785], [7.597024, 4.240742, 4.445885], [7.592932, 6.708537, 13.816588], [1.897677, 8.443701, 13.199891], [5.696392, 5.890722, 12.278757], [7.596142, 7.609999, 11.392589], [7.596856, 5.03847, 10.613837], [5.695303, 6.737395, 9.735537], [7.596335, 8.432211, 8.857913], [7.596187, 5.857505, 8.075896], [1.894821, 7.589019, 7.195712], [5.701873, 5.037378, 6.266919], [7.596843, 6.769616, 5.637689]]}}, {"cell": "clean Σ9(221) tilt boundary", "k_mesh": [4, 4, 2], "energy_eV": -615856.3910071611, "stress_GPa": [[0.2942, -0.0, -0.0], [-0.0, -0.4854, -0.0], [-0.0, -0.0, -0.7075]], "total_site_moment_bohr_magnetons": 0.0, "start_made_by": "relaxation in the learned potential PET-OMat", "start_angstrom": {"symbols": ["Rh", "Rh", "Rh", "Rh", "Rh", "Rh", "Rh", "Rh", "Rh", "Rh", "Rh", "Rh", "Rh", "Rh", "Rh", "Rh", "Rh", "Rh", "Rh", "Rh", "Rh", "Rh", "Rh", "Rh", "Rh", "Rh", "Rh", "Rh", "Rh", "Rh", "Rh", "Rh", "Rh", "Rh", "Rh", "Rh", "Rh", "Rh", "Rh", "Rh", "Rh", "Rh", "Rh", "Rh", "Rh", "Rh", "Rh", "Rh", "Rh", "Rh", "Rh", "Rh", "Rh", "Rh", "Rh", "Rh", "Rh", "Rh", "Rh", "Rh", "Rh", "Rh", "Rh", "Rh", "Rh", "Rh", "Rh", "Rh", "Rh", "Rh", "Rh", "Rh", "Rh", "Rh", "Rh", "Rh", "Rh", "Rh", "Rh", "Rh", "Rh", "Rh", "Rh", "Rh", "Rh", "Rh", "Rh", "Rh", "Rh", "Rh", "Rh", "Rh", "Rh", "Rh", "Rh", "Rh"], "cell": [[8.060381, -0.0, -0.0], [-0.0, 8.060381, -0.0], [0.0, 0.0, 20.782022]], "positions": [[3.3586, 7.579174, 16.051456], [4.701997, 1.852554, 16.621307], [3.3586, 4.03587, 17.299337], [4.701997, 6.291034, 17.965432], [3.3586, 0.482644, 18.555604], [4.701997, 2.700612, 19.188815], [3.3586, 4.92499, 19.835748], [4.701997, 7.198304, 20.455529], [0.671807, 1.362302, 0.320441], [2.015203, 3.58027, 0.953652], [0.671807, 5.832261, 1.543824], [2.015203, 0.027043, 2.209919], [0.671807, 2.21036, 2.887949], [2.015203, 4.54412, 3.4578], [0.671807, 6.694467, 4.010562], [2.015203, 2.664277, 5.107683], [2.015203, 5.428828, 15.498694], [3.3586, 1.398637, 14.401573], [2.015203, 3.548984, 13.848811], [3.3586, 5.882744, 13.27896], [2.015203, 8.066061, 12.600929], [3.3586, 2.260843, 11.934835], [2.015203, 4.512834, 11.344663], [3.3586, 6.730802, 10.711452], [2.015203, 0.8948, 10.064519], [3.3586, 3.168114, 9.444737], [2.015203, 5.392493, 8.797804], [3.3586, 7.61046, 8.164593], [2.015203, 1.80207, 7.574421], [3.3586, 4.057234, 6.908327], [2.015203, 6.240551, 6.230296], [3.3586, 0.51393, 5.660445], [6.045394, 7.579174, 16.051456], [7.388791, 1.852554, 16.621307], [6.045394, 4.03587, 17.299337], [7.388791, 6.291034, 17.965432], [6.045394, 0.482644, 18.555604], [7.388791, 2.700612, 19.188815], [6.045394, 4.92499, 19.835748], [7.388791, 7.198304, 20.455529], [3.3586, 1.362302, 0.320441], [4.701997, 3.58027, 0.953652], [3.3586, 5.832261, 1.543824], [4.701997, 0.027043, 2.209919], [3.3586, 2.21036, 2.887949], [4.701997, 4.54412, 3.4578], [3.3586, 6.694467, 4.010562], [4.701997, 2.664277, 5.107683], [4.701997, 5.428828, 15.498694], [6.045394, 1.398637, 14.401573], [4.701997, 3.548984, 13.848811], [6.045394, 5.882744, 13.27896], [4.701997, 8.066061, 12.600929], [6.045394, 2.260843, 11.934835], [4.701997, 4.512834, 11.344663], [6.045394, 6.730802, 10.711452], [4.701997, 0.8948, 10.064519], [6.045394, 3.168114, 9.444737], [4.701997, 5.392493, 8.797804], [6.045394, 7.61046, 8.164593], [4.701997, 1.80207, 7.574421], [6.045394, 4.057234, 6.908327], [4.701997, 6.240551, 6.230296], [6.045394, 0.51393, 5.660445], [0.671807, 7.579174, 16.051456], [2.015203, 1.852554, 16.621307], [0.671807, 4.03587, 17.299337], [2.015203, 6.291034, 17.965432], [0.671807, 0.482644, 18.555604], [2.015203, 2.700612, 19.188815], [0.671807, 4.92499, 19.835748], [2.015203, 7.198304, 20.455529], [6.045394, 1.362302, 0.320441], [7.388791, 3.58027, 0.953652], [6.045394, 5.832261, 1.543824], [7.388791, 0.027043, 2.209919], [6.045394, 2.21036, 2.887949], [7.388791, 4.54412, 3.4578], [6.045394, 6.694467, 4.010562], [7.388791, 2.664277, 5.107683], [7.388791, 5.428828, 15.498694], [0.671807, 1.398637, 14.401573], [7.388791, 3.548984, 13.848811], [0.671807, 5.882744, 13.27896], [7.388791, 8.066061, 12.600929], [0.671807, 2.260843, 11.934835], [7.388791, 4.512834, 11.344663], [0.671807, 6.730802, 10.711452], [7.388791, 0.8948, 10.064519], [0.671807, 3.168114, 9.444737], [7.388791, 5.392493, 8.797804], [0.671807, 7.61046, 8.164593], [7.388791, 1.80207, 7.574421], [0.671807, 4.057234, 6.908327], [7.388791, 6.240551, 6.230296], [0.671807, 0.51393, 5.660445]]}, "relaxed_by_dft_angstrom": {"symbols": ["Rh", "Rh", "Rh", "Rh", "Rh", "Rh", "Rh", "Rh", "Rh", "Rh", "Rh", "Rh", "Rh", "Rh", "Rh", "Rh", "Rh", "Rh", "Rh", "Rh", "Rh", "Rh", "Rh", "Rh", "Rh", "Rh", "Rh", "Rh", "Rh", "Rh", "Rh", "Rh", "Rh", "Rh", "Rh", "Rh", "Rh", "Rh", "Rh", "Rh", "Rh", "Rh", "Rh", "Rh", "Rh", "Rh", "Rh", "Rh", "Rh", "Rh", "Rh", "Rh", "Rh", "Rh", "Rh", "Rh", "Rh", "Rh", "Rh", "Rh", "Rh", "Rh", "Rh", "Rh", "Rh", "Rh", "Rh", "Rh", "Rh", "Rh", "Rh", "Rh", "Rh", "Rh", "Rh", "Rh", "Rh", "Rh", "Rh", "Rh", "Rh", "Rh", "Rh", "Rh", "Rh", "Rh", "Rh", "Rh", "Rh", "Rh", "Rh", "Rh", "Rh", "Rh", "Rh", "Rh"], "cell": [[8.060381, 0.0, 0.0], [0.0, 8.060381, 0.0], [0.0, 0.0, 20.782022]], "positions": [[3.3586, 7.581341, 16.048625], [4.701997, 1.863163, 16.630248], [3.3586, 4.046292, 17.308897], [4.701997, 6.29341, 17.966564], [3.3586, 0.483321, 18.555436], [4.701997, 2.701338, 19.191984], [3.3586, 4.923671, 19.841101], [4.701997, 7.199623, 20.450177], [0.671807, 1.361575, 0.317271], [2.015203, 3.579593, 0.95382], [0.671807, 5.829884, 1.542692], [2.015203, 0.016621, 2.200359], [0.671807, 2.199751, 2.879008], [2.015203, 4.541954, 3.460631], [0.671807, 6.699629, 4.013869], [2.015203, 2.669439, 5.104376], [2.015203, 5.423666, 15.495387], [3.3586, 1.393475, 14.40488], [2.015203, 3.551151, 13.851642], [3.3586, 5.893353, 13.270019], [2.015203, 8.076483, 12.59137], [3.3586, 2.26322, 11.933703], [2.015203, 4.513511, 11.344831], [3.3586, 6.731529, 10.708282], [2.015203, 0.893481, 10.059166], [3.3586, 3.169433, 9.45009], [2.015203, 5.391766, 8.800973], [3.3586, 7.609784, 8.164425], [2.015203, 1.799694, 7.575553], [3.3586, 4.046812, 6.917886], [2.015203, 6.229941, 6.239237], [3.3586, 0.511763, 5.657614], [6.045394, 7.581341, 16.048625], [7.388791, 1.863163, 16.630248], [6.045394, 4.046292, 17.308897], [7.388791, 6.29341, 17.966564], [6.045394, 0.483321, 18.555436], [7.388791, 2.701338, 19.191984], [6.045394, 4.923671, 19.841101], [7.388791, 7.199623, 20.450177], [3.3586, 1.361575, 0.317271], [4.701997, 3.579593, 0.95382], [3.3586, 5.829884, 1.542692], [4.701997, 0.016621, 2.200359], [3.3586, 2.199751, 2.879008], [4.701997, 4.541954, 3.460631], [3.3586, 6.699629, 4.013869], [4.701997, 2.669439, 5.104376], [4.701997, 5.423666, 15.495387], [6.045394, 1.393475, 14.40488], [4.701997, 3.551151, 13.851642], [6.045394, 5.893353, 13.270019], [4.701997, 8.076483, 12.59137], [6.045394, 2.26322, 11.933703], [4.701997, 4.513511, 11.344831], [6.045394, 6.731529, 10.708282], [4.701997, 0.893481, 10.059166], [6.045394, 3.169433, 9.45009], [4.701997, 5.391766, 8.800973], [6.045394, 7.609784, 8.164425], [4.701997, 1.799694, 7.575553], [6.045394, 4.046812, 6.917886], [4.701997, 6.229941, 6.239237], [6.045394, 0.511763, 5.657614], [0.671807, 7.581341, 16.048625], [2.015203, 1.863163, 16.630248], [0.671807, 4.046292, 17.308897], [2.015203, 6.29341, 17.966564], [0.671807, 0.483321, 18.555436], [2.015203, 2.701338, 19.191984], [0.671807, 4.923671, 19.841101], [2.015203, 7.199623, 20.450177], [6.045394, 1.361575, 0.317271], [7.388791, 3.579593, 0.95382], [6.045394, 5.829884, 1.542692], [7.388791, 0.016621, 2.200359], [6.045394, 2.199751, 2.879008], [7.388791, 4.541954, 3.460631], [6.045394, 6.699629, 4.013869], [7.388791, 2.669439, 5.104376], [7.388791, 5.423666, 15.495387], [0.671807, 1.393475, 14.40488], [7.388791, 3.551151, 13.851642], [0.671807, 5.893353, 13.270019], [7.388791, 8.076483, 12.59137], [0.671807, 2.26322, 11.933703], [7.388791, 4.513511, 11.344831], [0.671807, 6.731529, 10.708282], [7.388791, 0.893481, 10.059166], [0.671807, 3.169433, 9.45009], [7.388791, 5.391766, 8.800973], [0.671807, 7.609784, 8.164425], [7.388791, 1.799694, 7.575553], [0.671807, 4.046812, 6.917886], [7.388791, 6.229941, 6.239237], [0.671807, 0.511763, 5.657614]]}}, {"cell": "Σ9(221) tilt boundary with one Cd", "site": "in place of one Rh, 0.1 Å from site 3, with like sites only 2.69 Å apart, 12 neighbours at 2.69–3.15 Å and the next at 3.58", "energy_from_the_grain_eV": -0.313, "k_mesh": [4, 4, 2], "energy_eV": -617709.2472002682, "stress_GPa": [[-0.6905, -0.0, -0.0], [-0.0, -1.1809, -0.5068], [-0.0, -0.5068, -1.8446]], "total_site_moment_bohr_magnetons": 0.0, "start_made_by": "relaxation in the learned potential PET-OMat", "start_angstrom": {"symbols": ["Rh", "Cd", "Rh", "Rh", "Rh", "Rh", "Rh", "Rh", "Rh", "Rh", "Rh", "Rh", "Rh", "Rh", "Rh", "Rh", "Rh", "Rh", "Rh", "Rh", "Rh", "Rh", "Rh", "Rh", "Rh", "Rh", "Rh", "Rh", "Rh", "Rh", "Rh", "Rh", "Rh", "Rh", "Rh", "Rh", "Rh", "Rh", "Rh", "Rh", "Rh", "Rh", "Rh", "Rh", "Rh", "Rh", "Rh", "Rh", "Rh", "Rh", "Rh", "Rh", "Rh", "Rh", "Rh", "Rh", "Rh", "Rh", "Rh", "Rh", "Rh", "Rh", "Rh", "Rh", "Rh", "Rh", "Rh", "Rh", "Rh", "Rh", "Rh", "Rh", "Rh", "Rh", "Rh", "Rh", "Rh", "Rh", "Rh", "Rh", "Rh", "Rh", "Rh", "Rh", "Rh", "Rh", "Rh", "Rh", "Rh", "Rh", "Rh", "Rh", "Rh", "Rh", "Rh", "Rh"], "cell": [[8.060381, 0.0, 0.0], [0.0, 8.060381, 0.0], [0.0, 0.0, 20.782022]], "positions": [[3.354511, 7.558627, 16.043511], [4.702941, 1.995667, 16.569675], [3.312213, 4.150147, 17.38933], [4.702941, 6.3408, 17.981586], [3.350048, 0.518896, 18.580276], [4.702941, 2.756341, 19.261058], [3.358952, 4.97417, 19.875172], [4.702941, 7.24076, 20.466571], [0.672751, 1.39879, 0.331266], [2.01583, 3.617149, 0.97056], [0.672751, 5.866203, 1.553171], [2.016179, 0.04959, 2.220587], [0.672751, 2.235861, 2.875928], [2.01549, 4.565842, 3.490661], [0.672751, 6.723129, 4.018772], [2.014439, 2.649626, 5.102282], [2.011832, 5.433295, 15.494984], [3.326568, 1.308362, 14.351487], [2.020677, 3.514791, 13.884712], [3.361341, 5.852899, 13.263717], [2.009159, 8.030792, 12.557002], [3.359179, 2.239218, 11.917301], [2.017208, 4.483211, 11.346065], [3.360686, 6.697767, 10.691986], [2.014436, 0.870501, 10.049335], [3.357853, 3.148274, 9.441814], [2.015203, 5.365664, 8.791716], [3.359047, 7.586242, 8.162124], [2.015478, 1.782688, 7.576754], [3.360052, 4.025287, 6.911741], [2.015854, 6.204548, 6.231337], [3.359129, 0.501697, 5.676987], [6.051371, 7.558627, 16.043511], [7.429308, 1.914309, 16.610945], [6.093669, 4.150147, 17.38933], [7.398239, 6.353922, 17.991224], [6.055835, 0.518896, 18.580276], [7.383654, 2.736854, 19.206379], [6.046931, 4.97417, 19.875172], [7.39517, 7.234284, 20.480505], [3.357809, 1.396706, 0.33332], [4.702941, 3.621508, 0.984311], [3.359206, 5.864423, 1.568252], [4.702941, 0.049166, 2.21395], [3.358369, 2.233732, 2.880916], [4.702941, 4.563196, 3.484778], [3.360487, 6.725937, 4.022691], [4.702941, 2.65059, 5.103828], [4.702941, 5.389568, 15.504951], [6.079315, 1.308362, 14.351487], [4.702941, 3.511574, 13.826846], [6.044541, 5.852899, 13.263717], [4.702941, 8.043143, 12.574128], [6.046704, 2.239218, 11.917301], [4.702941, 4.485409, 11.328797], [6.045196, 6.697767, 10.691986], [4.702941, 0.867631, 10.052424], [6.04803, 3.148274, 9.441814], [4.702941, 5.366897, 8.792336], [6.046836, 7.586242, 8.162124], [4.702941, 1.781551, 7.576899], [6.045831, 4.025287, 6.911741], [4.702941, 6.206493, 6.232682], [6.046754, 0.501697, 5.676987], [0.672751, 7.604709, 16.074253], [1.976575, 1.914309, 16.610945], [0.672751, 4.084173, 17.325797], [2.007644, 6.353922, 17.991224], [0.672751, 0.522401, 18.564346], [2.022229, 2.736854, 19.206379], [0.672751, 4.957373, 19.859159], [2.010713, 7.234284, 20.480505], [6.048073, 1.396706, 0.33332], [7.390053, 3.617149, 0.97056], [6.046677, 5.864423, 1.568252], [7.389704, 0.04959, 2.220587], [6.047513, 2.233732, 2.880916], [7.390393, 4.565842, 3.490661], [6.045396, 6.725937, 4.022691], [7.391443, 2.649626, 5.102282], [7.394051, 5.433295, 15.494984], [0.672751, 1.34748, 14.38484], [7.385206, 3.514791, 13.884712], [0.672751, 5.853546, 13.255087], [7.396724, 8.030792, 12.557002], [0.672751, 2.240631, 11.93105], [7.388675, 4.483211, 11.346065], [0.672751, 6.701575, 10.698733], [7.391447, 0.870501, 10.049335], [0.672751, 3.148987, 9.449885], [7.390679, 5.365664, 8.791716], [0.672751, 7.583563, 8.159478], [7.390405, 1.782688, 7.576754], [0.672751, 4.025685, 6.916023], [7.390028, 6.204548, 6.231337], [0.672751, 0.499768, 5.67517]]}, "relaxed_by_dft_angstrom": {"symbols": ["Rh", "Cd", "Rh", "Rh", "Rh", "Rh", "Rh", "Rh", "Rh", "Rh", "Rh", "Rh", "Rh", "Rh", "Rh", "Rh", "Rh", "Rh", "Rh", "Rh", "Rh", "Rh", "Rh", "Rh", "Rh", "Rh", "Rh", "Rh", "Rh", "Rh", "Rh", "Rh", "Rh", "Rh", "Rh", "Rh", "Rh", "Rh", "Rh", "Rh", "Rh", "Rh", "Rh", "Rh", "Rh", "Rh", "Rh", "Rh", "Rh", "Rh", "Rh", "Rh", "Rh", "Rh", "Rh", "Rh", "Rh", "Rh", "Rh", "Rh", "Rh", "Rh", "Rh", "Rh", "Rh", "Rh", "Rh", "Rh", "Rh", "Rh", "Rh", "Rh", "Rh", "Rh", "Rh", "Rh", "Rh", "Rh", "Rh", "Rh", "Rh", "Rh", "Rh", "Rh", "Rh", "Rh", "Rh", "Rh", "Rh", "Rh", "Rh", "Rh", "Rh", "Rh", "Rh", "Rh"], "cell": [[8.060381, 0.0, 0.0], [0.0, 8.060381, 0.0], [0.0, 0.0, 20.782022]], "positions": [[3.3504, 7.564009, 16.043687], [4.702941, 1.982533, 16.573197], [3.316071, 4.141703, 17.377961], [4.702941, 6.347266, 17.980635], [3.349306, 0.520276, 18.577058], [4.702941, 2.755215, 19.259612], [3.36163, 4.971424, 19.868885], [4.702941, 7.237862, 20.465878], [0.672751, 1.401642, 0.333524], [2.016488, 3.617347, 0.969713], [0.672751, 5.866406, 1.554174], [2.015893, 0.051815, 2.223359], [0.672751, 2.237169, 2.87906], [2.017854, 4.564101, 3.483969], [0.672751, 6.715651, 4.020498], [2.014161, 2.655297, 5.103854], [2.013486, 5.433495, 15.492572], [3.33214, 1.319159, 14.355944], [2.017221, 3.51095, 13.882981], [3.364081, 5.850298, 13.263173], [2.00857, 8.027195, 12.565014], [3.357313, 2.238311, 11.924535], [2.016048, 4.479935, 11.345613], [3.359582, 6.697505, 10.695738], [2.015003, 0.868986, 10.051795], [3.358357, 3.147057, 9.4418], [2.015486, 5.367241, 8.793834], [3.359402, 7.589093, 8.163717], [2.015031, 1.781976, 7.576694], [3.36119, 4.028047, 6.911365], [2.016465, 6.208292, 6.234144], [3.359426, 0.505888, 5.67182], [6.055483, 7.564009, 16.043687], [7.423262, 1.918981, 16.606339], [6.089812, 4.141703, 17.377961], [7.399282, 6.353513, 17.990038], [6.056577, 0.520276, 18.577058], [7.383844, 2.734318, 19.203007], [6.044253, 4.971424, 19.868885], [7.393683, 7.231538, 20.479909], [3.357693, 1.395611, 0.334144], [4.702941, 3.620643, 0.988832], [3.357014, 5.866795, 1.565988], [4.702941, 0.049928, 2.2116], [3.358062, 2.232532, 2.882791], [4.702941, 4.561525, 3.47802], [3.361765, 6.722979, 4.022683], [4.702941, 2.655527, 5.103753], [4.702941, 5.400744, 15.506043], [6.073743, 1.319159, 14.355944], [4.702941, 3.517083, 13.825026], [6.041802, 5.850298, 13.263173], [4.702941, 8.038472, 12.581151], [6.04857, 2.238311, 11.924535], [4.702941, 4.485195, 11.327283], [6.046301, 6.697505, 10.695738], [4.702941, 0.8695, 10.058084], [6.047526, 3.147057, 9.4418], [4.702941, 5.368126, 8.794357], [6.046481, 7.589093, 8.163717], [4.702941, 1.780526, 7.578082], [6.044693, 4.028047, 6.911365], [4.702941, 6.209814, 6.234343], [6.046457, 0.505888, 5.67182], [0.672751, 7.598289, 16.071636], [1.982621, 1.918981, 16.606339], [0.672751, 4.085165, 17.324249], [2.006601, 6.353513, 17.990038], [0.672751, 0.520018, 18.569107], [2.022039, 2.734318, 19.203007], [0.672751, 4.954581, 19.855813], [2.0122, 7.231538, 20.479909], [6.048189, 1.395611, 0.334144], [7.389395, 3.617347, 0.969713], [6.048869, 5.866795, 1.565988], [7.38999, 0.051815, 2.223359], [6.04782, 2.232532, 2.882791], [7.388029, 4.564101, 3.483969], [6.044118, 6.722979, 4.022683], [7.391721, 2.655297, 5.103854], [7.392397, 5.433495, 15.492572], [0.672751, 1.345378, 14.387885], [7.388662, 3.51095, 13.882981], [0.672751, 5.846019, 13.25428], [7.397313, 8.027195, 12.565014], [0.672751, 2.236716, 11.932109], [7.389834, 4.479935, 11.345613], [0.672751, 6.701334, 10.705061], [7.39088, 0.868986, 10.051795], [0.672751, 3.147929, 9.448345], [7.390397, 5.367241, 8.793834], [0.672751, 7.584956, 8.161221], [7.390851, 1.781976, 7.576694], [0.672751, 4.028402, 6.917433], [7.389418, 6.208292, 6.234144], [0.672751, 0.50212, 5.670589]]}}, {"cell": "Σ9(221) tilt boundary with one Cd", "site": "in place of one Rh, 0.1 Å from site 2, with like sites only 2.69 Å apart, 11 neighbours at 2.57–3.11 Å and the next at 3.61", "energy_from_the_grain_eV": -0.241, "k_mesh": [4, 4, 2], "energy_eV": -617709.1777975864, "stress_GPa": [[-0.3845, -0.0, -0.0], [-0.0, -1.6258, 0.3858], [-0.0, 0.3858, -1.7102]], "total_site_moment_bohr_magnetons": 0.0, "start_made_by": "relaxation in the learned potential PET-OMat", "start_angstrom": {"symbols": ["Rh", "Rh", "Rh", "Rh", "Rh", "Rh", "Rh", "Rh", "Rh", "Rh", "Rh", "Rh", "Rh", "Rh", "Rh", "Rh", "Rh", "Rh", "Rh", "Rh", "Rh", "Rh", "Rh", "Rh", "Rh", "Rh", "Rh", "Rh", "Rh", "Rh", "Rh", "Rh", "Rh", "Rh", "Rh", "Rh", "Rh", "Rh", "Rh", "Rh", "Rh", "Rh", "Rh", "Rh", "Rh", "Rh", "Rh", "Rh", "Rh", "Rh", "Rh", "Rh", "Rh", "Rh", "Rh", "Rh", "Rh", "Rh", "Rh", "Rh", "Rh", "Rh", "Rh", "Rh", "Cd", "Rh", "Rh", "Rh", "Rh", "Rh", "Rh", "Rh", "Rh", "Rh", "Rh", "Rh", "Rh", "Rh", "Rh", "Rh", "Rh", "Rh", "Rh", "Rh", "Rh", "Rh", "Rh", "Rh", "Rh", "Rh", "Rh", "Rh", "Rh", "Rh", "Rh", "Rh"], "cell": [[8.060381, 0.0, 0.0], [0.0, 8.060381, 0.0], [0.0, 0.0, 20.782022]], "positions": [[3.394906, 7.533224, 16.015715], [4.702941, 1.793926, 16.668561], [3.365848, 3.998992, 17.352702], [4.702941, 6.243605, 17.980012], [3.352287, 0.432096, 18.559821], [4.702941, 2.64635, 19.221462], [3.362847, 4.885863, 19.871775], [4.702941, 7.16747, 20.462351], [0.672751, 1.334821, 0.351611], [2.016226, 3.549785, 0.977127], [0.672751, 5.804675, 1.554633], [2.017684, -0.012091, 2.216629], [0.672751, 2.168743, 2.898369], [2.016214, 4.530633, 3.462635], [0.672751, 6.680685, 4.028294], [2.016239, 2.691172, 5.115003], [2.037425, 5.277026, 15.523159], [3.351344, 1.464049, 14.425515], [2.04097, 3.62298, 13.736247], [3.356102, 5.970587, 13.324101], [2.006118, 8.137276, 12.615485], [3.366402, 2.294313, 11.908919], [2.021746, 4.573014, 11.311512], [3.35673, 6.787132, 10.721654], [2.015311, 0.931314, 10.052979], [3.362058, 3.210642, 9.441066], [2.017694, 5.436944, 8.797523], [3.35936, 7.64794, 8.16239], [2.016635, 1.831953, 7.572608], [3.360869, 4.082295, 6.918473], [2.016328, 6.266644, 6.25075], [3.359907, 0.532325, 5.644137], [6.010976, 7.533224, 16.015715], [7.369794, 1.838228, 16.670605], [6.040035, 3.998992, 17.352702], [7.381988, 6.245322, 17.998159], [6.053595, 0.432096, 18.559821], [7.389329, 2.656063, 19.223241], [6.043035, 4.885863, 19.871775], [7.391381, 7.171256, 20.467082], [3.358367, 1.32678, 0.341169], [4.702941, 3.553744, 0.961148], [3.359211, 5.806661, 1.558581], [4.702941, -0.009724, 2.214159], [3.361681, 2.167455, 2.904737], [4.702941, 4.526469, 3.458382], [3.361149, 6.679397, 4.029928], [4.702941, 2.692013, 5.116064], [4.702941, 5.350501, 15.527837], [6.054539, 1.464049, 14.425515], [4.702941, 3.594628, 13.797857], [6.04978, 5.970587, 13.324101], [4.702941, 8.1328, 12.60208], [6.039481, 2.294313, 11.908919], [4.702941, 4.573606, 11.342659], [6.049153, 6.787132, 10.721654], [4.702941, 0.928289, 10.050555], [6.043824, 3.210642, 9.441066], [4.702941, 5.438335, 8.809902], [6.046522, 7.64794, 8.16239], [4.702941, 1.830411, 7.571858], [6.045013, 4.082295, 6.918473], [4.702941, 6.266018, 6.256035], [6.045975, 0.532325, 5.644137], [0.672751, 7.54559, 15.83617], [2.036089, 1.838228, 16.670605], [0.672751, 4.011659, 17.347335], [2.023894, 6.245322, 17.998159], [0.672751, 0.43929, 18.580703], [2.016553, 2.656063, 19.223241], [0.672751, 4.890961, 19.856679], [2.014502, 7.171256, 20.467082], [6.047515, 1.32678, 0.341169], [7.389657, 3.549785, 0.977127], [6.046672, 5.806661, 1.558581], [7.388199, -0.012091, 2.216629], [6.044201, 2.167455, 2.904737], [7.389669, 4.530633, 3.462635], [6.044733, 6.679397, 4.029928], [7.389644, 2.691172, 5.115003], [7.368457, 5.277026, 15.523159], [0.672751, 1.608385, 14.407355], [7.364912, 3.62298, 13.736247], [0.672751, 5.919125, 13.258607], [7.399764, 8.137276, 12.615485], [0.672751, 2.311442, 11.896018], [7.384137, 4.573014, 11.311512], [0.672751, 6.787808, 10.71178], [7.390571, 0.931314, 10.052979], [0.672751, 3.212805, 9.430637], [7.388188, 5.436944, 8.797523], [0.672751, 7.648433, 8.16109], [7.389248, 1.831953, 7.572608], [0.672751, 4.082857, 6.912655], [7.389554, 6.266644, 6.25075], [0.672751, 0.532797, 5.643423]]}, "relaxed_by_dft_angstrom": {"symbols": ["Rh", "Rh", "Rh", "Rh", "Rh", "Rh", "Rh", "Rh", "Rh", "Rh", "Rh", "Rh", "Rh", "Rh", "Rh", "Rh", "Rh", "Rh", "Rh", "Rh", "Rh", "Rh", "Rh", "Rh", "Rh", "Rh", "Rh", "Rh", "Rh", "Rh", "Rh", "Rh", "Rh", "Rh", "Rh", "Rh", "Rh", "Rh", "Rh", "Rh", "Rh", "Rh", "Rh", "Rh", "Rh", "Rh", "Rh", "Rh", "Rh", "Rh", "Rh", "Rh", "Rh", "Rh", "Rh", "Rh", "Rh", "Rh", "Rh", "Rh", "Rh", "Rh", "Rh", "Rh", "Cd", "Rh", "Rh", "Rh", "Rh", "Rh", "Rh", "Rh", "Rh", "Rh", "Rh", "Rh", "Rh", "Rh", "Rh", "Rh", "Rh", "Rh", "Rh", "Rh", "Rh", "Rh", "Rh", "Rh", "Rh", "Rh", "Rh", "Rh", "Rh", "Rh", "Rh", "Rh"], "cell": [[8.060381, 0.0, 0.0], [0.0, 8.060381, 0.0], [0.0, 0.0, 20.782022]], "positions": [[3.393908, 7.549133, 16.038175], [4.702941, 1.815875, 16.65222], [3.364794, 4.008311, 17.344972], [4.702941, 6.243438, 17.979103], [3.349762, 0.440882, 18.555817], [4.702941, 2.649902, 19.215233], [3.365267, 4.88623, 19.870236], [4.702941, 7.172337, 20.460119], [0.672751, 1.341765, 0.349782], [2.01603, 3.552512, 0.977081], [0.672751, 5.808397, 1.551335], [2.018327, -0.008652, 2.215966], [0.672751, 2.170482, 2.897604], [2.015172, 4.533889, 3.461932], [0.672751, 6.683947, 4.026703], [2.017044, 2.692223, 5.114161], [2.038415, 5.306123, 15.51695], [3.361953, 1.44332, 14.413903], [2.040724, 3.602248, 13.76822], [3.353891, 5.949817, 13.30405], [2.010398, 8.122757, 12.609782], [3.367292, 2.296052, 11.908993], [2.022067, 4.561056, 11.316775], [3.357335, 6.778676, 10.714801], [2.013366, 0.931114, 10.056447], [3.363434, 3.206951, 9.442491], [2.016452, 5.434233, 8.798055], [3.359421, 7.646979, 8.16176], [2.016237, 1.833022, 7.572614], [3.359994, 4.084868, 6.918892], [2.015503, 6.268421, 6.250273], [3.360696, 0.533439, 5.64514], [6.011974, 7.549133, 16.038175], [7.373496, 1.851042, 16.648275], [6.041088, 4.008311, 17.344972], [7.379251, 6.24173, 18.006279], [6.05612, 0.440882, 18.555817], [7.388485, 2.663611, 19.216255], [6.040615, 4.88623, 19.870236], [7.391277, 7.174523, 20.467142], [3.357783, 1.330765, 0.33526], [4.702941, 3.552761, 0.964706], [3.360578, 5.808493, 1.557606], [4.702941, -0.006092, 2.2121], [3.361856, 2.168238, 2.905926], [4.702941, 4.528229, 3.462515], [3.360675, 6.682335, 4.028398], [4.702941, 2.693406, 5.118596], [4.702941, 5.375769, 15.516452], [6.043929, 1.44332, 14.413903], [4.702941, 3.581686, 13.820827], [6.051992, 5.949817, 13.30405], [4.702941, 8.11917, 12.598139], [6.03859, 2.296052, 11.908993], [4.702941, 4.564328, 11.34669], [6.048548, 6.778676, 10.714801], [4.702941, 0.925201, 10.054782], [6.042448, 3.206951, 9.442491], [4.702941, 5.434403, 8.806948], [6.046461, 7.646979, 8.16176], [4.702941, 1.830967, 7.573588], [6.045888, 4.084868, 6.918892], [4.702941, 6.267054, 6.252288], [6.045187, 0.533439, 5.64514], [0.672751, 7.549447, 15.908627], [2.032386, 1.851042, 16.648275], [0.672751, 4.016849, 17.334335], [2.026631, 6.24173, 18.006279], [0.672751, 0.451377, 18.582148], [2.017397, 2.663611, 19.216255], [0.672751, 4.890482, 19.858067], [2.014606, 7.174523, 20.467142], [6.0481, 1.330765, 0.33526], [7.389852, 3.552512, 0.977081], [6.045304, 5.808493, 1.557606], [7.387555, -0.008652, 2.215966], [6.044026, 2.168238, 2.905926], [7.39071, 4.533889, 3.461932], [6.045208, 6.682335, 4.028398], [7.388838, 2.692223, 5.114161], [7.367468, 5.306123, 15.51695], [0.672751, 1.558648, 14.391136], [7.365158, 3.602248, 13.76822], [0.672751, 5.909321, 13.264689], [7.395484, 8.122757, 12.609782], [0.672751, 2.313006, 11.905138], [7.383816, 4.561056, 11.316775], [0.672751, 6.777386, 10.713351], [7.392516, 0.931114, 10.056447], [0.672751, 3.209156, 9.434208], [7.38943, 5.434233, 8.798055], [0.672751, 7.647619, 8.16398], [7.389645, 1.833022, 7.572614], [0.672751, 4.085188, 6.91103], [7.390379, 6.268421, 6.250273], [0.672751, 0.532864, 5.64744]]}}, {"cell": "Σ9(221) tilt boundary with one Cd", "site": "in place of one Rh, 0.1 Å from site 4, with like sites only 2.69 Å apart, 11 neighbours at 2.68–2.84 Å and the next at 3.62", "energy_from_the_grain_eV": -0.169, "k_mesh": [4, 4, 2], "energy_eV": -617709.1113979303, "stress_GPa": [[-0.84, -0.0, -0.0], [-0.0, -1.7259, -0.0323], [-0.0, -0.0323, -1.4634]], "total_site_moment_bohr_magnetons": 0.0, "start_made_by": "relaxation in the learned potential PET-OMat", "start_angstrom": {"symbols": ["Rh", "Rh", "Rh", "Rh", "Rh", "Rh", "Rh", "Rh", "Rh", "Rh", "Rh", "Rh", "Rh", "Rh", "Rh", "Rh", "Rh", "Rh", "Rh", "Rh", "Rh", "Rh", "Rh", "Rh", "Rh", "Rh", "Rh", "Rh", "Rh", "Rh", "Rh", "Rh", "Rh", "Rh", "Rh", "Rh", "Rh", "Rh", "Rh", "Rh", "Rh", "Rh", "Rh", "Rh", "Rh", "Rh", "Rh", "Rh", "Rh", "Rh", "Rh", "Rh", "Rh", "Rh", "Rh", "Rh", "Rh", "Rh", "Rh", "Rh", "Rh", "Rh", "Rh", "Rh", "Rh", "Rh", "Cd", "Rh", "Rh", "Rh", "Rh", "Rh", "Rh", "Rh", "Rh", "Rh", "Rh", "Rh", "Rh", "Rh", "Rh", "Rh", "Rh", "Rh", "Rh", "Rh", "Rh", "Rh", "Rh", "Rh", "Rh", "Rh", "Rh", "Rh", "Rh", "Rh"], "cell": [[8.060381, 0.0, 0.0], [0.0, 8.060381, 0.0], [0.0, 0.0, 20.782022]], "positions": [[3.379184, 7.612293, 16.087281], [4.702941, 1.894373, 16.625992], [3.401809, 4.073801, 17.303563], [4.702941, 6.301544, 17.988226], [3.367272, 0.498682, 18.590205], [4.702941, 2.709376, 19.193327], [3.350799, 4.934924, 19.84605], [4.702941, 7.20293, 20.473183], [0.672751, 1.37607, 0.332844], [2.015624, 3.594138, 0.967228], [0.672751, 5.845019, 1.573277], [2.016925, 0.031207, 2.220546], [0.672751, 2.214976, 2.886655], [2.017901, 4.549813, 3.484774], [0.672751, 6.705697, 4.02109], [2.015656, 2.661873, 5.111081], [2.047838, 5.537068, 15.422902], [3.362964, 1.386348, 14.402634], [2.016033, 3.549883, 13.867874], [3.368565, 5.867511, 13.219607], [2.015553, 8.069699, 12.593841], [3.358258, 2.257474, 11.937715], [2.014555, 4.495752, 11.332462], [3.358596, 6.726339, 10.702419], [2.015504, 0.888523, 10.063001], [3.359869, 3.158955, 9.446931], [2.016072, 5.384665, 8.798989], [3.359438, 7.60406, 8.165773], [2.01584, 1.790463, 7.578115], [3.359287, 4.040089, 6.920147], [2.016194, 6.223489, 6.24182], [3.359839, 0.509206, 5.662674], [6.026698, 7.612293, 16.087281], [7.352098, 1.786681, 16.655475], [6.004074, 4.073801, 17.303563], [7.373522, 6.331968, 17.987657], [6.03861, 0.498682, 18.590205], [7.374101, 2.712634, 19.226667], [6.055083, 4.934924, 19.84605], [7.390542, 7.211135, 20.473457], [3.361277, 1.376333, 0.338527], [4.702941, 3.594043, 0.964757], [3.358015, 5.835499, 1.559025], [4.702941, 0.031858, 2.20058], [3.359737, 2.212115, 2.891174], [4.702941, 4.549859, 3.476099], [3.362583, 6.706954, 4.021202], [4.702941, 2.664125, 5.110363], [4.702941, 5.473451, 15.481339], [6.042918, 1.386348, 14.402634], [4.702941, 3.553323, 13.863693], [6.037317, 5.867511, 13.219607], [4.702941, 8.069505, 12.588483], [6.047624, 2.257474, 11.937715], [4.702941, 4.49708, 11.334126], [6.047286, 6.726339, 10.702419], [4.702941, 0.889372, 10.061614], [6.046013, 3.158955, 9.446931], [4.702941, 5.384915, 8.798874], [6.046445, 7.60406, 8.165773], [4.702941, 1.791335, 7.577852], [6.046596, 4.040089, 6.920147], [4.702941, 6.223298, 6.241632], [6.046043, 0.509206, 5.662674], [0.672751, 7.597179, 16.094513], [2.053784, 1.786681, 16.655475], [0.672751, 4.031067, 17.166592], [2.03236, 6.331968, 17.987657], [0.672751, 0.50633, 18.583544], [2.031782, 2.712634, 19.226667], [0.672751, 4.947794, 19.875429], [2.01534, 7.211135, 20.473457], [6.044605, 1.376333, 0.338527], [7.390258, 3.594138, 0.967228], [6.047867, 5.835499, 1.559025], [7.388958, 0.031207, 2.220546], [6.046145, 2.212115, 2.891174], [7.387981, 4.549813, 3.484774], [6.0433, 6.706954, 4.021202], [7.390226, 2.661873, 5.111081], [7.358045, 5.537068, 15.422902], [0.672751, 1.386359, 14.420745], [7.389849, 3.549883, 13.867874], [0.672751, 5.872614, 13.230723], [7.39033, 8.069699, 12.593841], [0.672751, 2.256651, 11.946625], [7.391327, 4.495752, 11.332462], [0.672751, 6.724844, 10.704474], [7.390378, 0.888523, 10.063001], [0.672751, 3.157916, 9.449624], [7.38981, 5.384665, 8.798989], [0.672751, 7.603358, 8.166529], [7.390042, 1.790463, 7.578115], [0.672751, 4.03944, 6.921055], [7.389688, 6.223489, 6.24182], [0.672751, 0.508208, 5.663625]]}, "relaxed_by_dft_angstrom": {"symbols": ["Rh", "Rh", "Rh", "Rh", "Rh", "Rh", "Rh", "Rh", "Rh", "Rh", "Rh", "Rh", "Rh", "Rh", "Rh", "Rh", "Rh", "Rh", "Rh", "Rh", "Rh", "Rh", "Rh", "Rh", "Rh", "Rh", "Rh", "Rh", "Rh", "Rh", "Rh", "Rh", "Rh", "Rh", "Rh", "Rh", "Rh", "Rh", "Rh", "Rh", "Rh", "Rh", "Rh", "Rh", "Rh", "Rh", "Rh", "Rh", "Rh", "Rh", "Rh", "Rh", "Rh", "Rh", "Rh", "Rh", "Rh", "Rh", "Rh", "Rh", "Rh", "Rh", "Rh", "Rh", "Rh", "Rh", "Cd", "Rh", "Rh", "Rh", "Rh", "Rh", "Rh", "Rh", "Rh", "Rh", "Rh", "Rh", "Rh", "Rh", "Rh", "Rh", "Rh", "Rh", "Rh", "Rh", "Rh", "Rh", "Rh", "Rh", "Rh", "Rh", "Rh", "Rh", "Rh", "Rh"], "cell": [[8.060381, 0.0, 0.0], [0.0, 8.060381, 0.0], [0.0, 0.0, 20.782022]], "positions": [[3.380592, 7.608588, 16.078428], [4.702941, 1.890377, 16.626178], [3.402815, 4.068598, 17.308525], [4.702941, 6.302469, 17.982712], [3.369565, 0.496047, 18.58999], [4.702941, 2.701796, 19.195208], [3.350566, 4.934681, 19.842449], [4.702941, 7.198249, 20.474601], [0.672751, 1.372093, 0.336144], [2.01407, 3.594048, 0.964677], [0.672751, 5.844418, 1.580328], [2.016834, 0.031886, 2.222182], [0.672751, 2.221403, 2.883887], [2.018652, 4.549274, 3.484601], [0.672751, 6.706556, 4.021358], [2.015663, 2.662276, 5.112196], [2.04643, 5.515029, 15.438095], [3.36112, 1.397947, 14.402684], [2.017665, 3.556527, 13.851998], [3.364428, 5.87349, 13.232686], [2.016276, 8.074494, 12.597496], [3.36002, 2.25609, 11.931522], [2.014516, 4.500102, 11.334312], [3.357779, 6.729251, 10.707385], [2.016184, 0.888558, 10.061488], [3.360423, 3.161759, 9.446837], [2.016496, 5.386335, 8.800616], [3.358497, 7.60403, 8.165195], [2.015049, 1.790951, 7.578376], [3.359141, 4.041733, 6.921643], [2.016892, 6.221471, 6.238613], [3.359861, 0.510227, 5.662791], [6.02529, 7.608588, 16.078428], [7.359372, 1.783298, 16.65164], [6.003067, 4.068598, 17.308525], [7.375695, 6.333408, 17.983601], [6.036317, 0.496047, 18.58999], [7.37689, 2.711585, 19.220454], [6.055316, 4.934681, 19.842449], [7.392073, 7.208736, 20.47163], [3.362331, 1.371983, 0.34057], [4.702941, 3.595112, 0.962162], [3.358076, 5.834605, 1.558936], [4.702941, 0.03393, 2.204324], [3.358267, 2.215411, 2.890916], [4.702941, 4.548614, 3.474389], [3.364553, 6.707146, 4.020232], [4.702941, 2.667092, 5.111856], [4.702941, 5.458051, 15.484287], [6.044762, 1.397947, 14.402684], [4.702941, 3.550862, 13.855962], [6.041455, 5.87349, 13.232686], [4.702941, 8.070469, 12.593796], [6.045862, 2.25609, 11.931522], [4.702941, 4.504643, 11.338899], [6.048103, 6.729251, 10.707385], [4.702941, 0.886878, 10.059019], [6.045459, 3.161759, 9.446837], [4.702941, 5.386557, 8.801652], [6.047385, 7.60403, 8.165195], [4.702941, 1.792216, 7.578484], [6.046742, 4.041733, 6.921643], [4.702941, 6.223562, 6.241799], [6.046021, 0.510227, 5.662791], [0.672751, 7.589918, 16.070789], [2.046511, 1.783298, 16.65164], [0.672751, 4.023846, 17.185039], [2.030187, 6.333408, 17.983601], [0.672751, 0.506978, 18.580546], [2.028992, 2.711585, 19.220454], [0.672751, 4.950159, 19.871852], [2.013809, 7.208736, 20.47163], [6.043551, 1.371983, 0.34057], [7.391812, 3.594048, 0.964677], [6.047806, 5.834605, 1.558936], [7.389048, 0.031886, 2.222182], [6.047615, 2.215411, 2.890916], [7.38723, 4.549274, 3.484601], [6.041329, 6.707146, 4.020232], [7.39022, 2.662276, 5.112196], [7.359453, 5.515029, 15.438095], [0.672751, 1.400982, 14.416781], [7.388217, 3.556527, 13.851998], [0.672751, 5.882648, 13.247532], [7.389607, 8.074494, 12.597496], [0.672751, 2.255179, 11.940411], [7.391366, 4.500102, 11.334312], [0.672751, 6.727288, 10.709573], [7.389698, 0.888558, 10.061488], [0.672751, 3.159945, 9.449075], [7.389386, 5.386335, 8.800616], [0.672751, 7.601989, 8.168844], [7.390834, 1.790951, 7.578376], [0.672751, 4.041236, 6.920902], [7.38899, 6.221471, 6.238613], [0.672751, 0.508417, 5.665201]]}}, {"cell": "clean Σ5(100) twist boundary", "k_mesh": [4, 4, 2], "energy_eV": -641516.1895458375, "stress_GPa": [[0.8023, 0.0, -0.0], [0.0, 0.8023, -0.0], [-0.0, -0.0, -0.1472]], "total_site_moment_bohr_magnetons": 0.0, "start_made_by": "relaxation in the learned potential PET-OMat", "start_angstrom": {"symbols": ["Rh", "Rh", "Rh", "Rh", "Rh", "Rh", "Rh", "Rh", "Rh", "Rh", "Rh", "Rh", "Rh", "Rh", "Rh", "Rh", "Rh", "Rh", "Rh", "Rh", "Rh", "Rh", "Rh", "Rh", "Rh", "Rh", "Rh", "Rh", "Rh", "Rh", "Rh", "Rh", "Rh", "Rh", "Rh", "Rh", "Rh", "Rh", "Rh", "Rh", "Rh", "Rh", "Rh", "Rh", "Rh", "Rh", "Rh", "Rh", "Rh", "Rh", "Rh", "Rh", "Rh", "Rh", "Rh", "Rh", "Rh", "Rh", "Rh", "Rh", "Rh", "Rh", "Rh", "Rh", "Rh", "Rh", "Rh", "Rh", "Rh", "Rh", "Rh", "Rh", "Rh", "Rh", "Rh", "Rh", "Rh", "Rh", "Rh", "Rh", "Rh", "Rh", "Rh", "Rh", "Rh", "Rh", "Rh", "Rh", "Rh", "Rh", "Rh", "Rh", "Rh", "Rh", "Rh", "Rh", "Rh", "Rh", "Rh", "Rh"], "cell": [[8.060381, -2.686794, 0.0], [2.686794, 8.060381, 0.0], [0.0, 0.0, 19.503282]], "positions": [[8.083359, 2.701958, 15.791338], [2.668111, 2.695696, 15.791338], [2.692072, 5.36479, 15.791338], [8.062528, -2.67476, 15.519738], [8.059397, 0.032864, 15.791338], [9.422802, 4.045449, 17.599945], [4.035563, 4.025347, 17.599945], [6.715907, 1.372307, 17.599945], [1.328668, 1.352205, 17.599945], [1.345544, 4.042224, 17.627482], [0.002148, 0.012033, 0.010569], [8.048191, 0.004111, 0.010569], [8.054606, 2.713164, 0.010569], [2.696864, 2.68449, 0.010569], [2.703279, 5.393543, 0.010569], [1.328668, 1.352205, 1.924476], [1.345544, 4.042224, 1.896938], [9.422802, 4.045449, 1.924476], [4.035563, 4.025347, 1.924476], [6.715907, 1.372307, 1.924476], [2.668111, 2.695696, 3.733082], [2.692072, 5.36479, 3.733082], [5.375735, 2.698827, 4.004682], [8.059397, 0.032864, 3.733082], [8.083359, 2.701958, 3.733082], [2.972624, 6.206444, 13.484723], [7.778846, -0.80879, 13.484723], [7.241705, 2.98251, 13.484723], [9.405925, 1.35543, 13.756323], [3.509765, 2.415144, 13.484723], [7.537876, 1.098317, 11.676117], [1.602657, 2.174174, 11.676117], [9.148812, 3.22348, 11.676117], [3.213594, 4.299337, 11.676117], [5.375735, 2.698827, 11.64858], [9.405925, 1.35543, 9.76221], [3.480039, 2.423431, 9.76221], [2.964337, 6.176718, 9.76221], [7.787133, -0.779064, 9.76221], [7.271431, 2.974223, 9.76221], [3.213594, 4.299337, 7.848304], [8.062528, -2.67476, 7.875841], [7.537876, 1.098317, 7.848304], [1.602657, 2.174174, 7.848304], [9.148812, 3.22348, 7.848304], [7.778846, -0.80879, 6.039697], [7.241705, 2.98251, 6.039697], [9.405925, 1.35543, 5.768097], [3.509765, 2.415144, 6.039697], [2.972624, 6.206444, 6.039697], [2.709772, 0.015165, 15.791338], [8.041698, 5.382489, 15.791338], [5.378866, -0.008797, 15.791338], [5.375735, 2.698827, 15.519738], [5.372603, 5.406451, 15.791338], [4.049214, 1.358655, 17.599945], [6.722357, -1.34824, 17.599945], [4.029113, 6.745894, 17.599945], [6.702255, 4.038999, 17.599945], [4.032338, -1.331364, 17.627482], [5.375735, 2.698827, 0.010569], [5.361397, 5.377698, 0.010569], [2.681018, 0.026371, 0.010569], [8.070451, 5.371283, 0.010569], [5.390072, 0.019956, 0.010569], [6.702255, 4.038999, 1.924476], [4.032338, -1.331364, 1.896938], [4.049214, 1.358655, 1.924476], [6.722357, -1.34824, 1.924476], [4.029113, 6.745894, 1.924476], [8.041698, 5.382489, 3.733082], [5.378866, -0.008797, 3.733082], [8.062528, -2.67476, 4.004682], [5.372603, 5.406451, 3.733082], [2.709772, 0.015165, 3.733082], [5.659418, 0.832857, 13.484723], [5.092052, 4.564797, 13.484723], [1.868117, 0.295716, 13.484723], [4.032338, -1.331364, 13.756323], [8.883352, 5.101938, 13.484723], [4.851082, 6.471904, 11.676117], [6.976245, 4.860968, 11.676117], [3.775225, 0.536686, 11.676117], [5.900388, -1.07425, 11.676117], [8.062528, -2.67476, 11.64858], [4.032338, -1.331364, 9.76221], [8.853626, 5.110225, 9.76221], [5.65113, 0.803131, 9.76221], [5.100339, 4.594523, 9.76221], [1.897844, 0.287429, 9.76221], [5.900388, -1.07425, 7.848304], [5.375735, 2.698827, 7.875841], [4.851082, 6.471904, 7.848304], [6.976245, 4.860968, 7.848304], [3.775225, 0.536686, 7.848304], [5.092052, 4.564797, 6.039697], [1.868117, 0.295716, 6.039697], [4.032338, -1.331364, 5.768097], [8.883352, 5.101938, 6.039697], [5.659418, 0.832857, 6.039697]]}, "relaxed_by_dft_angstrom": {"symbols": ["Rh", "Rh", "Rh", "Rh", "Rh", "Rh", "Rh", "Rh", "Rh", "Rh", "Rh", "Rh", "Rh", "Rh", "Rh", "Rh", "Rh", "Rh", "Rh", "Rh", "Rh", "Rh", "Rh", "Rh", "Rh", "Rh", "Rh", "Rh", "Rh", "Rh", "Rh", "Rh", "Rh", "Rh", "Rh", "Rh", "Rh", "Rh", "Rh", "Rh", "Rh", "Rh", "Rh", "Rh", "Rh", "Rh", "Rh", "Rh", "Rh", "Rh", "Rh", "Rh", "Rh", "Rh", "Rh", "Rh", "Rh", "Rh", "Rh", "Rh", "Rh", "Rh", "Rh", "Rh", "Rh", "Rh", "Rh", "Rh", "Rh", "Rh", "Rh", "Rh", "Rh", "Rh", "Rh", "Rh", "Rh", "Rh", "Rh", "Rh", "Rh", "Rh", "Rh", "Rh", "Rh", "Rh", "Rh", "Rh", "Rh", "Rh", "Rh", "Rh", "Rh", "Rh", "Rh", "Rh", "Rh", "Rh", "Rh", "Rh"], "cell": [[8.060381, -2.686794, 0.0], [2.686794, 8.060381, 0.0], [0.0, 0.0, 19.503282]], "positions": [[8.09272, 2.694908, 15.78222], [2.65875, 2.702746, 15.78222], [2.685023, 5.35543, 15.78222], [8.062528, -2.674761, 15.528626], [8.066447, 0.042224, 15.78222], [9.417969, 4.045945, 17.601695], [4.03606, 4.030181, 17.601695], [6.71541, 1.367473, 17.601695], [1.333501, 1.351709, 17.601695], [1.345544, 4.042224, 17.639641], [0.002147, 0.012033, 0.010569], [8.04953, 7.3e-05, 0.010569], [8.050569, 2.711825, 0.010569], [2.700901, 2.685829, 0.010569], [2.701939, 5.397581, 0.010569], [1.333501, 1.351709, 1.922726], [1.345544, 4.042224, 1.884779], [9.417969, 4.045945, 1.922726], [4.03606, 4.030181, 1.922726], [6.71541, 1.367473, 1.922726], [2.65875, 2.702746, 3.7422], [2.685023, 5.35543, 3.7422], [5.375735, 2.698827, 3.995795], [8.066447, 0.042224, 3.7422], [8.09272, 2.694908, 3.7422], [2.9726, 6.218163, 13.493841], [7.778869, -0.820509, 13.493841], [7.229986, 2.982486, 13.493841], [9.405925, 1.35543, 13.747436], [3.521483, 2.415168, 13.493841], [7.535373, 1.094152, 11.674367], [1.606822, 2.171672, 11.674367], [9.144648, 3.225982, 11.674367], [3.216097, 4.303502, 11.674367], [5.375735, 2.698827, 11.63642], [9.405925, 1.35543, 9.76221], [3.477612, 2.426925, 9.76221], [2.960843, 6.174292, 9.76221], [7.790626, -0.776638, 9.76221], [7.273857, 2.970729, 9.76221], [3.216097, 4.303502, 7.850054], [8.062528, -2.674761, 7.888], [7.535373, 1.094152, 7.850054], [1.606822, 2.171672, 7.850054], [9.144648, 3.225982, 7.850054], [7.778869, -0.820509, 6.030579], [7.229986, 2.982486, 6.030579], [9.405925, 1.35543, 5.776985], [3.521483, 2.415168, 6.030579], [2.9726, 6.218163, 6.030579], [2.719132, 0.008115, 15.78222], [8.032337, 5.389539, 15.78222], [5.371816, -0.018158, 15.78222], [5.375735, 2.698827, 15.528626], [5.379654, 5.415812, 15.78222], [4.044381, 1.359152, 17.601695], [6.722853, -1.343407, 17.601695], [4.028616, 6.741061, 17.601695], [6.707088, 4.038502, 17.601695], [4.032338, -1.331364, 17.639641], [5.375735, 2.698827, 0.010569], [5.362737, 5.373661, 0.010569], [2.676981, 0.025032, 0.010569], [8.074489, 5.372622, 0.010569], [5.388733, 0.023993, 0.010569], [6.707088, 4.038502, 1.922726], [4.032338, -1.331364, 1.884779], [4.044381, 1.359152, 1.922726], [6.722853, -1.343407, 1.922726], [4.028616, 6.741061, 1.922726], [8.032337, 5.389539, 3.7422], [5.371816, -0.018158, 3.7422], [8.062528, -2.674761, 3.995795], [5.379654, 5.415812, 3.7422], [2.719132, 0.008115, 3.7422], [5.659394, 0.844576, 13.493841], [5.092076, 4.553078, 13.493841], [1.856399, 0.295693, 13.493841], [4.032338, -1.331364, 13.747436], [8.895071, 5.101961, 13.493841], [4.84858, 6.46774, 11.674367], [6.98041, 4.858465, 11.674367], [3.77106, 0.539189, 11.674367], [5.90289, -1.070086, 11.674367], [8.062528, -2.674761, 11.63642], [4.032338, -1.331364, 9.76221], [8.8512, 5.113719, 9.76221], [5.647637, 0.800705, 9.76221], [5.103833, 4.596949, 9.76221], [1.90027, 0.283935, 9.76221], [5.90289, -1.070086, 7.850054], [5.375735, 2.698827, 7.888], [4.84858, 6.46774, 7.850054], [6.98041, 4.858465, 7.850054], [3.77106, 0.539189, 7.850054], [5.092076, 4.553078, 6.030579], [1.856399, 0.295693, 6.030579], [4.032338, -1.331364, 5.776985], [8.895071, 5.101961, 6.030579], [5.659394, 0.844576, 6.030579]]}}, {"cell": "Σ5(100) twist boundary with one Cd", "site": "in place of one Rh, 0.0 Å from site 2, 12 neighbours at 2.79–2.84 Å and the next at 3.77", "energy_from_the_grain_eV": -0.75, "k_mesh": [4, 4, 2], "energy_eV": -643369.4891120046, "stress_GPa": [[-0.0858, 0.0, -0.0], [0.0, -0.0858, -0.0], [-0.0, -0.0, -0.9706]], "total_site_moment_bohr_magnetons": 0.0, "start_made_by": "relaxation in the learned potential PET-OMat", "start_angstrom": {"symbols": ["Rh", "Rh", "Rh", "Rh", "Rh", "Rh", "Rh", "Rh", "Rh", "Rh", "Rh", "Rh", "Rh", "Rh", "Rh", "Rh", "Rh", "Rh", "Rh", "Rh", "Rh", "Rh", "Rh", "Rh", "Rh", "Rh", "Rh", "Rh", "Rh", "Rh", "Rh", "Rh", "Rh", "Rh", "Rh", "Rh", "Rh", "Rh", "Rh", "Rh", "Rh", "Rh", "Rh", "Rh", "Rh", "Rh", "Rh", "Rh", "Rh", "Rh", "Rh", "Rh", "Rh", "Rh", "Rh", "Rh", "Rh", "Rh", "Rh", "Rh", "Rh", "Rh", "Rh", "Rh", "Rh", "Rh", "Rh", "Rh", "Rh", "Rh", "Rh", "Rh", "Rh", "Rh", "Rh", "Rh", "Rh", "Rh", "Rh", "Rh", "Rh", "Rh", "Rh", "Rh", "Rh", "Rh", "Rh", "Rh", "Rh", "Rh", "Rh", "Rh", "Rh", "Rh", "Rh", "Rh", "Rh", "Cd", "Rh", "Rh"], "cell": [[8.060381, -2.686794, 0.0], [2.686794, 8.060381, 0.0], [0.0, 0.0, 19.503282]], "positions": [[8.093252, 2.698575, 15.786151], [2.659652, 2.706017, 15.786151], [2.685938, 5.359083, 15.786151], [8.063245, -2.671292, 15.534083], [8.066966, 0.045508, 15.786151], [9.418241, 4.050299, 17.602354], [4.037662, 4.034095, 17.602354], [6.715243, 1.370496, 17.602354], [1.334664, 1.354293, 17.602354], [1.346261, 4.045693, 17.636392], [0.002864, 0.015502, 0.00456], [8.054929, 0.000106, 0.007762], [8.047851, 2.710612, 0.007762], [2.705053, 2.69398, 0.007762], [2.697974, 5.404485, 0.007762], [1.330258, 1.36586, 1.907971], [1.346261, 4.045693, 1.881882], [9.422647, 4.038731, 1.907971], [4.026095, 4.029689, 1.907971], [6.72681, 1.374902, 1.907971], [2.66119, 2.711254, 3.744511], [2.680701, 5.360621, 3.744511], [5.376452, 2.702296, 3.99391], [8.072203, 0.04397, 3.744511], [8.091714, 2.693338, 3.744511], [2.975681, 6.221987, 13.502579], [7.777222, -0.817396, 13.502579], [7.230348, 2.988319, 13.502579], [9.406642, 1.358899, 13.75797], [3.522555, 2.416272, 13.502579], [7.534421, 1.101898, 11.687118], [1.603262, 2.173471, 11.687118], [9.149642, 3.23112, 11.687118], [3.218484, 4.302693, 11.687118], [5.376452, 2.702296, 11.649005], [9.406642, 1.358899, 9.785107], [3.476976, 2.438478, 9.782965], [2.953475, 6.176408, 9.782965], [7.799428, -0.771816, 9.782965], [7.275928, 2.966113, 9.782965], [3.215698, 4.300559, 7.87068], [8.063245, -2.671292, 7.906029], [7.537207, 1.104032, 7.87068], [1.601128, 2.176257, 7.87068], [9.151776, 3.228334, 7.87068], [7.764321, -0.805628, 6.044696], [7.242116, 3.00122, 6.044696], [9.406642, 1.358899, 5.780579], [3.510787, 2.403372, 6.044696], [2.988581, 6.210219, 6.044696], [2.721103, 0.011621, 15.786208], [8.0318, 5.39297, 15.786208], [5.372571, -0.015943, 15.786208], [5.376452, 2.702296, 15.534083], [5.380334, 5.420534, 15.786208], [4.045004, 1.362296, 17.603064], [6.723245, -1.339844, 17.603064], [4.029658, 6.744435, 17.603064], [6.707899, 4.042295, 17.603064], [4.033055, -1.327895, 17.641321], [5.376452, 2.702296, 0.00456], [5.363187, 5.378988, 0.010827], [2.679557, 0.028767, 0.010827], [8.073348, 5.375824, 0.010827], [5.389717, 0.025603, 0.010827], [6.708513, 4.036647, 1.919777], [4.033055, -1.327895, 1.894083], [4.04439, 1.367944, 1.919777], [6.728893, -1.339229, 1.919777], [4.02401, 6.743821, 1.919777], [8.060255, 5.38012, 3.71258], [5.385421, 0.012512, 3.71258], [8.063245, -2.671292, 3.99391], [5.367484, 5.392079, 3.71258], [2.692648, 0.024471, 3.71258], [5.660449, 0.84859, 13.502611], [5.092456, 4.556002, 13.502611], [1.856571, 0.299499, 13.502611], [4.033055, -1.327895, 13.754659], [8.896334, 5.105092, 13.502611], [4.849645, 6.471715, 11.685889], [6.980621, 4.862281, 11.685889], [3.772284, 0.54231, 11.685889], [5.903259, -1.067123, 11.685889], [8.063245, -2.671292, 11.649005], [4.033055, -1.327895, 9.764969], [8.848723, 5.117556, 9.776989], [5.647986, 0.800981, 9.776989], [5.104918, 4.603611, 9.776989], [1.90418, 0.287036, 9.776989], [5.924147, -1.06245, 7.879949], [5.376452, 2.702296, 7.906029], [4.828757, 6.467042, 7.879949], [6.985294, 4.841393, 7.879949], [3.767611, 0.563198, 7.879949], [5.044094, 4.508254, 6.020193], [1.808824, 0.347862, 6.020193], [4.033055, -1.327895, 5.767213], [8.944081, 5.05673, 6.020193], [5.708811, 0.896337, 6.020193]]}, "relaxed_by_dft_angstrom": {"symbols": ["Rh", "Rh", "Rh", "Rh", "Rh", "Rh", "Rh", "Rh", "Rh", "Rh", "Rh", "Rh", "Rh", "Rh", "Rh", "Rh", "Rh", "Rh", "Rh", "Rh", "Rh", "Rh", "Rh", "Rh", "Rh", "Rh", "Rh", "Rh", "Rh", "Rh", "Rh", "Rh", "Rh", "Rh", "Rh", "Rh", "Rh", "Rh", "Rh", "Rh", "Rh", "Rh", "Rh", "Rh", "Rh", "Rh", "Rh", "Rh", "Rh", "Rh", "Rh", "Rh", "Rh", "Rh", "Rh", "Rh", "Rh", "Rh", "Rh", "Rh", "Rh", "Rh", "Rh", "Rh", "Rh", "Rh", "Rh", "Rh", "Rh", "Rh", "Rh", "Rh", "Rh", "Rh", "Rh", "Rh", "Rh", "Rh", "Rh", "Rh", "Rh", "Rh", "Rh", "Rh", "Rh", "Rh", "Rh", "Rh", "Rh", "Rh", "Rh", "Rh", "Rh", "Rh", "Rh", "Rh", "Rh", "Cd", "Rh", "Rh"], "cell": [[8.060381, -2.686794, 0.0], [2.686794, 8.060381, 0.0], [0.0, 0.0, 19.503282]], "positions": [[8.091615, 2.699174, 15.78726], [2.661289, 2.705418, 15.78726], [2.686537, 5.36072, 15.78726], [8.063245, -2.671292, 15.538637], [8.066367, 0.043871, 15.78726], [9.417823, 4.051011, 17.601642], [4.038373, 4.034512, 17.601642], [6.714531, 1.370079, 17.601642], [1.335081, 1.353581, 17.601642], [1.346261, 4.045693, 17.634643], [0.002864, 0.015502, 0.007559], [8.054434, 0.003518, 0.008472], [8.051262, 2.711107, 0.008472], [2.701642, 2.693484, 0.008472], [2.69847, 5.401073, 0.008472], [1.331252, 1.364287, 1.91089], [1.346261, 4.045693, 1.887102], [9.421652, 4.040305, 1.91089], [4.027667, 4.030683, 1.91089], [6.725236, 1.373908, 1.91089], [2.664714, 2.71047, 3.746233], [2.681484, 5.364145, 3.746233], [5.376452, 2.702296, 3.989662], [8.07142, 0.040446, 3.746233], [8.08819, 2.694121, 3.746233], [2.974087, 6.220885, 13.502196], [7.778816, -0.816293, 13.502196], [7.23145, 2.986725, 13.502196], [9.406642, 1.358899, 13.754624], [3.521454, 2.417867, 13.502196], [7.535915, 1.100876, 11.686088], [1.604284, 2.174965, 11.686088], [9.14862, 3.229626, 11.686088], [3.216989, 4.303715, 11.686088], [5.376452, 2.702296, 11.647767], [9.406642, 1.358899, 9.783735], [3.478786, 2.440179, 9.77983], [2.951775, 6.178217, 9.77983], [7.801129, -0.773626, 9.77983], [7.274118, 2.964412, 9.77983], [3.219895, 4.299495, 7.869672], [8.063245, -2.671292, 7.898622], [7.533009, 1.105097, 7.869672], [1.600063, 2.172059, 7.869672], [9.152841, 3.232532, 7.869672], [7.756992, -0.798583, 6.045217], [7.249161, 3.008549, 6.045217], [9.406642, 1.358899, 5.792574], [3.503743, 2.396042, 6.045217], [2.995912, 6.203174, 6.045217], [2.720202, 0.012056, 15.786054], [8.032702, 5.392535, 15.786054], [5.373006, -0.015041, 15.786054], [5.376452, 2.702296, 15.538637], [5.379898, 5.419633, 15.786054], [4.045223, 1.362027, 17.604255], [6.722977, -1.340063, 17.604255], [4.029927, 6.744654, 17.604255], [6.707681, 4.042564, 17.604255], [4.033055, -1.327895, 17.641158], [5.376452, 2.702296, 0.007559], [5.362751, 5.378523, 0.010144], [2.679091, 0.029203, 0.010144], [8.073813, 5.375389, 0.010144], [5.390153, 0.026069, 0.010144], [6.707746, 4.038173, 1.919014], [4.033055, -1.327895, 1.893573], [4.045158, 1.366419, 1.919014], [6.727368, -1.339998, 1.919014], [4.025535, 6.744589, 1.919014], [8.061148, 5.376105, 3.714848], [5.389436, 0.013404, 3.714848], [8.063245, -2.671292, 3.989662], [5.363468, 5.391187, 3.714848], [2.691756, 0.028486, 3.714848], [5.659831, 0.848531, 13.501847], [5.093073, 4.556061, 13.501847], [1.856629, 0.298881, 13.501847], [4.033055, -1.327895, 13.750751], [8.896274, 5.10571, 13.501847], [4.848108, 6.470765, 11.685194], [6.98157, 4.860745, 11.685194], [3.771334, 0.543846, 11.685194], [5.904796, -1.066174, 11.685194], [8.063245, -2.671292, 11.647767], [4.033055, -1.327895, 9.770062], [8.848491, 5.117977, 9.776226], [5.647565, 0.800747, 9.776226], [5.105339, 4.603844, 9.776226], [1.904413, 0.286615, 9.776226], [5.91961, -1.068766, 7.879552], [5.376452, 2.702296, 7.898622], [4.833294, 6.473357, 7.879552], [6.978978, 4.845931, 7.879552], [3.773926, 0.558661, 7.879552], [5.046175, 4.509957, 6.018729], [1.810525, 0.34578, 6.018729], [4.033055, -1.327895, 5.772689], [8.942378, 5.058812, 6.018729], [5.706729, 0.894635, 6.018729]]}}, {"cell": "Σ5(100) twist boundary with one Cd", "site": "in place of one Rh, 0.1 Å from site 1, with like sites only 2.46 Å apart, 10 neighbours at 2.55–2.83 Å and the next at 3.27", "energy_from_the_grain_eV": -0.359, "k_mesh": [4, 4, 2], "energy_eV": -643369.0943456264, "stress_GPa": [[-0.1226, 0.0967, 0.3859], [0.0967, -0.0126, 0.1428], [0.3859, 0.1428, -1.1518]], "total_site_moment_bohr_magnetons": 0.0, "start_made_by": "relaxation in the learned potential PET-OMat", "start_angstrom": {"symbols": ["Rh", "Rh", "Rh", "Rh", "Rh", "Rh", "Rh", "Rh", "Rh", "Rh", "Rh", "Rh", "Rh", "Rh", "Rh", "Rh", "Rh", "Rh", "Rh", "Rh", "Rh", "Rh", "Rh", "Rh", "Rh", "Rh", "Rh", "Rh", "Rh", "Rh", "Rh", "Rh", "Rh", "Rh", "Rh", "Rh", "Rh", "Rh", "Rh", "Rh", "Rh", "Rh", "Rh", "Rh", "Rh", "Rh", "Rh", "Rh", "Rh", "Rh", "Rh", "Rh", "Rh", "Rh", "Rh", "Rh", "Rh", "Rh", "Rh", "Rh", "Rh", "Rh", "Rh", "Rh", "Rh", "Rh", "Rh", "Rh", "Rh", "Rh", "Rh", "Rh", "Rh", "Rh", "Cd", "Rh", "Rh", "Rh", "Rh", "Rh", "Rh", "Rh", "Rh", "Rh", "Rh", "Rh", "Rh", "Rh", "Rh", "Rh", "Rh", "Rh", "Rh", "Rh", "Rh", "Rh", "Rh", "Rh", "Rh", "Rh"], "cell": [[8.060381, -2.686794, 0.0], [2.686794, 8.060381, 0.0], [0.0, 0.0, 19.503282]], "positions": [[8.127441, 2.708375, 15.770806], [2.689386, 2.71586, 15.79032], [2.724364, 5.364916, 15.778365], [8.082713, -2.665836, 15.530474], [8.103794, 0.050596, 15.783393], [9.450932, 4.066514, 17.594731], [4.075736, 4.043005, 17.594482], [6.75959, 1.37242, 17.598887], [1.370941, 1.36312, 17.599042], [1.391513, 4.062549, 17.636204], [0.050924, 0.024496, 0.002722], [8.08749, 0.020708, -0.000558], [8.088793, 2.727771, -0.00521], [2.744524, 2.695575, 0.002393], [2.732185, 5.409844, -0.011902], [1.373601, 1.389613, 1.884063], [1.391433, 4.077866, 1.863668], [9.451125, 4.067576, 1.915155], [4.074669, 4.053682, 1.903007], [6.768447, 1.373309, 1.913253], [2.699943, 2.813313, 3.736234], [2.729736, 5.404442, 3.732387], [5.39121, 2.675258, 3.996005], [8.149902, 0.051664, 3.733294], [8.12809, 2.708336, 3.749132], [2.937508, 6.217885, 13.488622], [7.74549, -0.825756, 13.507405], [7.195958, 2.976372, 13.50421], [9.386336, 1.355766, 13.750234], [3.489884, 2.404428, 13.496063], [7.501791, 1.088393, 11.685898], [1.573644, 2.164604, 11.685027], [9.106426, 3.218871, 11.684942], [3.178493, 4.296841, 11.684996], [5.338811, 2.692969, 11.64643], [9.362902, 1.348901, 9.775031], [3.439122, 2.420688, 9.773039], [2.922159, 6.161779, 9.77841], [7.750765, -0.776997, 9.779794], [7.231347, 2.963976, 9.772117], [3.175821, 4.296472, 7.858203], [7.990682, -2.683464, 7.936847], [7.490334, 1.089399, 7.858426], [1.559501, 2.18356, 7.876445], [9.104088, 3.211174, 7.862534], [7.73207, -0.830215, 6.021978], [7.192102, 2.969783, 6.029406], [9.370126, 1.360149, 5.794542], [3.463693, 2.392159, 6.037119], [2.939314, 6.219304, 6.04542], [2.753969, 0.024112, 15.770178], [8.062908, 5.407123, 15.788762], [5.40967, -0.006716, 15.781125], [5.394165, 2.708492, 15.5322], [5.417692, 5.429234, 15.781065], [4.082198, 1.372465, 17.595904], [6.760931, -1.331224, 17.596822], [4.067508, 6.754767, 17.594394], [6.738042, 4.046431, 17.5975], [4.07025, -1.312553, 17.634455], [5.42882, 2.721204, -0.006765], [5.403233, 5.398467, 0.003545], [2.719238, 0.038524, 0.021711], [8.119757, 5.381813, -0.003188], [5.427545, 0.040319, 0.00729], [6.745275, 4.045468, 1.909746], [4.096683, -1.331544, 1.854112], [4.119403, 1.398842, 1.88779], [6.77406, -1.341285, 1.916668], [4.055773, 6.742205, 1.893347], [8.046085, 5.403983, 3.738425], [5.506913, -0.021507, 3.749814], [8.016275, -2.666745, 4.000643], [5.428598, 5.359614, 3.733712], [2.796816, 0.054781, 3.850509], [5.626287, 0.841873, 13.491135], [5.05267, 4.54878, 13.509448], [1.824767, 0.287506, 13.499684], [4.011399, -1.331499, 13.74794], [8.863271, 5.093928, 13.49578], [4.813586, 6.460475, 11.681933], [6.942583, 4.849243, 11.68899], [3.737669, 0.530997, 11.680673], [5.866113, -1.076596, 11.685659], [8.025158, -2.677856, 11.643644], [3.992781, -1.343355, 9.778195], [8.808792, 5.104335, 9.779573], [5.610763, 0.796724, 9.7733], [5.065661, 4.583695, 9.778994], [1.861274, 0.277493, 9.775747], [5.864696, -1.075039, 7.868259], [5.328806, 2.690818, 7.891747], [4.807882, 6.44122, 7.876698], [6.94289, 4.83618, 7.868623], [3.734827, 0.527103, 7.86345], [5.052907, 4.543522, 6.031173], [1.759763, 0.289262, 6.155781], [4.014198, -1.374945, 5.863296], [8.858495, 5.084768, 6.048993], [5.606094, 0.837164, 6.046834]]}, "relaxed_by_dft_angstrom": {"symbols": ["Rh", "Rh", "Rh", "Rh", "Rh", "Rh", "Rh", "Rh", "Rh", "Rh", "Rh", "Rh", "Rh", "Rh", "Rh", "Rh", "Rh", "Rh", "Rh", "Rh", "Rh", "Rh", "Rh", "Rh", "Rh", "Rh", "Rh", "Rh", "Rh", "Rh", "Rh", "Rh", "Rh", "Rh", "Rh", "Rh", "Rh", "Rh", "Rh", "Rh", "Rh", "Rh", "Rh", "Rh", "Rh", "Rh", "Rh", "Rh", "Rh", "Rh", "Rh", "Rh", "Rh", "Rh", "Rh", "Rh", "Rh", "Rh", "Rh", "Rh", "Rh", "Rh", "Rh", "Rh", "Rh", "Rh", "Rh", "Rh", "Rh", "Rh", "Rh", "Rh", "Rh", "Rh", "Cd", "Rh", "Rh", "Rh", "Rh", "Rh", "Rh", "Rh", "Rh", "Rh", "Rh", "Rh", "Rh", "Rh", "Rh", "Rh", "Rh", "Rh", "Rh", "Rh", "Rh", "Rh", "Rh", "Rh", "Rh", "Rh"], "cell": [[8.060381, -2.686794, 0.0], [2.686794, 8.060381, 0.0], [0.0, 0.0, 19.503282]], "positions": [[8.131046, 2.71318, 15.769302], [2.696241, 2.719993, 15.79398], [2.730211, 5.365511, 15.777053], [8.08781, -2.661504, 15.536903], [8.108995, 0.051232, 15.785466], [9.455611, 4.066585, 17.594504], [4.079693, 4.044852, 17.59626], [6.76236, 1.377805, 17.59885], [1.373642, 1.365489, 17.600362], [1.39462, 4.064714, 17.63756], [0.056033, 0.025941, 0.005119], [8.088235, 0.024881, 0.002328], [8.092143, 2.730518, -0.003623], [2.74649, 2.69591, 0.002935], [2.736112, 5.409654, -0.010133], [1.378034, 1.389976, 1.886648], [1.3958, 4.079099, 1.867892], [9.459496, 4.068826, 1.915704], [4.077235, 4.053514, 1.90661], [6.769468, 1.376185, 1.919825], [2.706902, 2.809178, 3.737773], [2.735059, 5.409265, 3.73386], [5.397347, 2.675956, 3.991334], [8.157301, 0.050301, 3.733414], [8.134543, 2.713263, 3.752964], [2.931245, 6.216726, 13.48767], [7.739299, -0.825086, 13.510842], [7.193616, 2.971589, 13.503423], [9.380506, 1.352787, 13.744533], [3.482923, 2.400729, 13.496533], [7.497632, 1.086259, 11.68493], [1.568623, 2.161751, 11.68453], [9.103018, 3.218601, 11.682385], [3.174991, 4.294198, 11.68441], [5.332914, 2.6911, 11.647727], [9.357585, 1.346331, 9.773447], [3.432604, 2.417711, 9.77394], [2.919302, 6.160366, 9.777626], [7.745877, -0.780121, 9.775908], [7.227853, 2.962028, 9.771416], [3.172517, 4.293954, 7.860035], [7.986619, -2.684093, 7.922547], [7.486719, 1.088598, 7.858145], [1.553702, 2.177964, 7.871536], [9.101035, 3.209628, 7.860902], [7.719183, -0.825687, 6.016472], [7.188548, 2.966233, 6.028573], [9.368581, 1.353245, 5.800192], [3.456486, 2.390702, 6.043515], [2.933642, 6.210285, 6.048344], [2.75691, 0.029024, 15.769155], [8.07005, 5.411865, 15.791355], [5.418561, -0.002768, 15.783481], [5.399112, 2.711211, 15.53438], [5.424787, 5.427948, 15.781988], [4.086588, 1.374526, 17.596159], [6.76432, -1.327517, 17.601504], [4.070881, 6.755966, 17.593665], [6.744175, 4.049644, 17.599854], [4.074318, -1.309997, 17.632694], [5.431711, 2.725208, -0.003548], [5.408475, 5.401142, 0.003568], [2.722619, 0.038941, 0.016743], [8.1255, 5.384676, -0.00147], [5.428949, 0.043109, 0.010899], [6.74763, 4.048083, 1.910312], [4.094994, -1.328492, 1.861278], [4.123606, 1.397692, 1.887713], [6.776301, -1.339896, 1.915186], [4.061739, 6.745886, 1.89924], [8.050131, 5.404361, 3.736177], [5.519212, -0.021539, 3.756521], [8.029373, -2.664141, 3.994099], [5.433529, 5.361249, 3.735553], [2.798649, 0.06457, 3.835286], [5.618958, 0.838697, 13.489089], [5.046704, 4.549477, 13.511991], [1.82192, 0.283152, 13.500021], [4.006926, -1.33358, 13.744359], [8.858148, 5.089432, 13.496019], [4.80872, 6.457509, 11.680912], [6.937827, 4.848079, 11.689006], [3.732295, 0.528436, 11.679642], [5.86255, -1.07876, 11.685701], [8.021324, -2.678148, 11.644923], [3.988313, -1.346087, 9.775997], [8.802701, 5.102414, 9.779964], [5.60817, 0.793573, 9.77346], [5.062767, 4.580426, 9.777308], [1.854395, 0.27392, 9.772219], [5.857826, -1.079912, 7.863843], [5.324046, 2.689133, 7.893276], [4.805479, 6.444605, 7.873327], [6.937109, 4.835638, 7.865656], [3.730159, 0.524885, 7.867143], [5.049967, 4.541663, 6.031203], [1.766659, 0.283521, 6.151875], [4.009825, -1.371311, 5.851616], [8.856321, 5.081816, 6.045906], [5.595316, 0.838629, 6.050079]]}}], "run_times": ["r²SCAN equation of state in the DFT code (1 atoms): 7 s on 16 vCPUs (AMD EPYC).", "vibrations with the learned potential PET-OMat (108 atoms): 112 s on 16 vCPUs (AMD EPYC).", "search for sites, and vibrations, with the learned potential PET-OMat, 4 runs (88 to 108 atoms): 76 to 281 s each on 16 vCPUs (AMD EPYC, Intel Xeon).", "r²SCAN relaxation, 13 runs (88 to 108 atoms): 40 to 494 s each on 16 vCPUs (AMD EPYC, Intel Xeon).", "search for the boundary's structure with the learned potential PET-OMat, 3 runs (88 to 100 atoms): 59 to 96 s each on 16 vCPUs (AMD EPYC)."]}